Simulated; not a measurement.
{"series": "XPS shifts: single H atoms in oxygen vacancies in amorphous In–Ga–Zn oxide (In:Ga:Zn = 2:3:1)", "what_changes": "the site", "about": "These values are gathered from the members' own records, and the series may have further members that aren't given here. A pair of members is compared in the methods that have both. The methods disagree on it if two put it in opposite orders, each by more than any stated margin, and it's otherwise too close to tell if one is within that margin. Signs are counted likewise. A percentage is null where the mean size is within the margin. Agreement between methods doesn't show that they're right.", "quantities": [{"quantity": "the change from the perfect film in the mean initial-state shift of the O within 4 Å of the defect at charge −1 (with two electrons trapped on metals), in eV", "methods_and_checks": ["Plane-wave PAW DFT in VASP 6.6.1, with the potentials In_d, Ga_d_GW, Zn, O and H, at 450 eV, in a periodic amorphous cell of about 72 metal atoms, made self-consistent at the one k-point (¼, ¼, ¼). Each run begins with a rough one in PBEsol, which in a charged cell gives a BRMIX warning, as it starts from neutral atoms. Every run is a single point at a structure that r²SCAN relaxed in our DFT code, in a cell that a learned potential had quenched. A defect's structure is a minimum from a search about one site. It needn't be the lowest there, nor its charge the stable one. The cell has one defect for about 100 O, and a uniform background cancels any charge. Its O are matched to the perfect film's by the least movement, which also names any vacant site, and a distance from the defect is from the nearest of that site and its H. r²SCAN and LAK are meta-GGAs, and HSE06 is a screened hybrid. A shift is a core electron's binding energy, as XPS sees it, less its element's mean in the perfect cell. An initial-state shift has no hole, and is that of the depth of r²SCAN's 1s level, for the metals too. A shift with the hole comes from the cost in total energy of taking an electron from one atom's O 1s, In 3d, Ga 2p or Zn 2p shell and out of the cell, while the valence electrons relax, without spin, and the atoms and the other core electrons are held. That cost less the 1s level's depth is set against its mean over eight O, or two atoms of that metal, drawn at random from the perfect cell, and the difference is added to the initial-state shift. A defect's cell is aligned with the perfect one on the levels of the half of the atoms that lie furthest from the defect. The atoms described are any hydroxyl's O, the nearest metal to any H on metal and, where electrons are trapped, the nearby metal or pair of metals whose spheres gain most s electrons in r²SCAN. Beside an H, those must also match the metals that hold the electrons in our DFT code. If that leaves no O or no metal, the most changed one is added, which is that within 4 Å whose 1s level the defect moves most, up or down. In, Ga and Zn count as bonded to O within 2.65, 2.35 and 2.5 Å, and to H within 2.45, 2.2 and 2.25, and H to O within 1.3. An initial-state shift can have the wrong sign beside a defect: in our first 450 or so defects, r²SCAN's hole added 0.4 to 1.0 eV at a hydroxyl, and took 0.3 to 1.0 eV from a metal with trapped electrons, 0.2 ± 0.1 from a hydride's metal and 0.1 ± 0.2 from an O beside a vacancy. Beside a charged defect that was alone, with no free carriers, the shifts would be roughly 0.2 eV higher for each positive charge and lower for each negative one, which can be 100% of them, and that isn't added. The few drawn atoms leave the zero of the shifts with a hole unsure by about 0.04 eV, or 8% of a shift of 0.5 eV. In five defects' cells, a cutoff of 600 eV or four k-points moved r²SCAN's shifts by at most 0.01 eV, or 2% of their mean size. Between gases, such shifts were within about 5% of those of PySCF with all electrons, though each metal had only two or three gases. No larger cell was tried, and no second code has repeated a film. Against hydroxyls' measured O 1s shifts in eight crystalline hydroxides and oxyhydroxides, r²SCAN's were 14% (0.16 eV) off on average, mostly too small, which passes our bar of 25%. LAK's and HSE06's were 12% off. In amorphous InGaZnO₄, ZnGa₂O₄ and ZnAl₂O₄, seven separations of O 1s from a metal's line, less the same in that metal's own oxide, were 92% (0.23 eV) off in r²SCAN, which misses that bar, though the sources themselves scatter by 0.1 to 0.3 eV. The shifts of metal–metal bonds in GaSe and InSe had the right sign and were 33% too small, but are too few for a test. No shift at a vacancy or a hydride was checked."], "members": [{"member": "cell 1, site 162", "note": "Its form is shallow in r²SCAN, and may ionise in a larger cell. Its form lies over another that a wider search found at its site. Its form is of a sort that in HSE06 is almost never as stable as charge +1, except in Ga-rich films with no In."}, {"member": "cell 1, site 162, from a later search", "note": "Its form is of a sort that in HSE06 is almost never as stable as charge +1, except in Ga-rich films with no In.", "r²SCAN": -0.16}, {"member": "cell 1, site 167", "note": "Its form lies over another that a wider search found at its site. Its form is of a sort that in HSE06 is almost never as stable as charge +1, except in Ga-rich films with no In.", "r²SCAN": -0.07}, {"member": "cell 1, site 167, from a later search", "note": "Its form is shallow in r²SCAN, and may ionise in a larger cell. Its form lies over another that a wider search found at its site. Its form is of a sort that in HSE06 is almost never as stable as charge +1, except in Ga-rich films with no In.", "r²SCAN": -0.06}, {"member": "cell 1, site 82", "note": "Its form lies over another that a wider search found at its site. Its form is of a sort that in HSE06 is almost never as stable as charge +1, except in Ga-rich films with no In.", "r²SCAN": 0.07}, {"member": "cell 1, site 82, from a later search", "note": "Its form is of a sort that in HSE06 is almost never as stable as charge +1, except in Ga-rich films with no In.", "r²SCAN": -0.11}, {"member": "cell 2, site 117", "note": "Its form is shallow in r²SCAN, and may ionise in a larger cell. Its form lies over another that a wider search found at its site. Its form is of a sort that in HSE06 is almost never as stable as charge +1, except in Ga-rich films with no In.", "r²SCAN": -0.12}, {"member": "cell 2, site 158", "note": "Its form is shallow in r²SCAN, and may ionise in a larger cell. Its form leaves a lasting rearrangement of the film. Its form is of a sort that in HSE06 is almost never as stable as charge +1, except in Ga-rich films with no In.", "r²SCAN": 0.12}, {"member": "cell 2, site 93", "note": "Its form is shallow in r²SCAN, and may ionise in a larger cell. Its form lies over another that a wider search found at its site. Its form is of a sort that in HSE06 is almost never as stable as charge +1, except in Ga-rich films with no In.", "r²SCAN": 0.01}, {"member": "cell 2, site 93, from a later search", "note": "Its form is shallow in r²SCAN, and may ionise in a larger cell. Its form is of a sort that in HSE06 is almost never as stable as charge +1, except in Ga-rich films with no In.", "r²SCAN": -0.05}, {"member": "cell 3, site 101", "note": "Its form leaves a lasting rearrangement of the film. Its form is of a sort that in HSE06 is almost never as stable as charge +1, except in Ga-rich films with no In.", "r²SCAN": 0.12}, {"member": "cell 3, site 127", "note": "Its form is shallow in r²SCAN, and may ionise in a larger cell. Its form is of a sort that in HSE06 is almost never as stable as charge +1, except in Ga-rich films with no In.", "r²SCAN": -0.11}, {"member": "cell 3, site 137", "note": "Its form is of a sort that in HSE06 is almost never as stable as charge +1, except in Ga-rich films with no In.", "r²SCAN": -0.16}, {"member": "cell 4, site 146", "note": "Its form is of a sort that in HSE06 is almost never as stable as charge +1, except in Ga-rich films with no In.", "r²SCAN": -0.06}, {"member": "cell 4, site 168", "note": "Its form is of a sort that in HSE06 is almost never as stable as charge +1, except in Ga-rich films with no In.", "r²SCAN": -0.12}, {"member": "cell 4, site 97", "note": "Its form is shallow in r²SCAN, and may ionise in a larger cell. Its form leaves a lasting rearrangement of the film. Its form lies over another that a wider search found at its site. Its form is of a sort that in HSE06 is almost never as stable as charge +1, except in Ga-rich films with no In."}, {"member": "cell 5, site 104", "note": "Its form is shallow in r²SCAN, and may ionise in a larger cell. Its form lies over another that a wider search found at its site. Its form is of a sort that in HSE06 is almost never as stable as charge +1, except in Ga-rich films with no In.", "r²SCAN": -0.08}, {"member": "cell 5, site 122", "note": "Its form is shallow in r²SCAN, and may ionise in a larger cell. Its form is of a sort that in HSE06 is almost never as stable as charge +1, except in Ga-rich films with no In.", "r²SCAN": 0.02}, {"member": "cell 5, site 133", "note": "Its form is shallow in r²SCAN, and may ionise in a larger cell. Its form lies over another that a wider search found at its site. Its form is of a sort that in HSE06 is almost never as stable as charge +1, except in Ga-rich films with no In.", "r²SCAN": 0.09}, {"member": "cell 5, site 133, from a later search", "note": "Its form is shallow in r²SCAN, and may ionise in a larger cell. Its form lies over another that a wider search found at its site. Its form is of a sort that in HSE06 is almost never as stable as charge +1, except in Ga-rich films with no In.", "r²SCAN": 0.1}, {"member": "cell 6, site 103", "note": "Its form is of a sort that in HSE06 is almost never as stable as charge +1, except in Ga-rich films with no In.", "r²SCAN": -0.14}, {"member": "cell 6, site 116", "note": "Its form lies over another that a wider search found at its site. Its form is of a sort that in HSE06 is almost never as stable as charge +1, except in Ga-rich films with no In.", "r²SCAN": -0.13}, {"member": "cell 6, site 72", "note": "Its form is of a sort that in HSE06 is almost never as stable as charge +1, except in Ga-rich films with no In.", "r²SCAN": -0.08}, {"member": "cell 7, site 124", "note": "Its form leaves a lasting rearrangement of the film. Its form is of a sort that in HSE06 is almost never as stable as charge +1, except in Ga-rich films with no In. Its form relaxes to another structure in HSE06.", "r²SCAN": 0.03}, {"member": "cell 7, site 93", "note": "Its form lies over another that a wider search found at its site. Its form is of a sort that in HSE06 is almost never as stable as charge +1, except in Ga-rich films with no In.", "r²SCAN": 0.08}, {"member": "cell 7, site 93, from a later search", "note": "Its form is of a sort that in HSE06 is almost never as stable as charge +1, except in Ga-rich films with no In.", "r²SCAN": -0.09}, {"member": "cell 7, site 98", "note": "Its form lies over another that a wider search found at its site. Its form is of a sort that in HSE06 is almost never as stable as charge +1, except in Ga-rich films with no In.", "r²SCAN": -0.08}, {"member": "cell 8, site 117", "note": "Its form lies over another that a wider search found at its site. Its form is of a sort that in HSE06 is almost never as stable as charge +1, except in Ga-rich films with no In.", "r²SCAN": 0.0}, {"member": "cell 8, site 119", "note": "Its form is shallow in r²SCAN, and may ionise in a larger cell. Its form leaves a lasting rearrangement of the film. Its form is of a sort that in HSE06 is almost never as stable as charge +1, except in Ga-rich films with no In.", "r²SCAN": -0.21}, {"member": "cell 8, site 137", "note": "Its form is shallow in r²SCAN, and may ionise in a larger cell. Its form is of a sort that in HSE06 is almost never as stable as charge +1, except in Ga-rich films with no In.", "r²SCAN": 0.11}]}, {"quantity": "the change from the perfect film in the number of the cell's O with an initial-state shift of over +0.8 eV at charge −1 (with two electrons trapped on metals)", "methods_and_checks": ["Plane-wave PAW DFT in VASP 6.6.1, with the potentials In_d, Ga_d_GW, Zn, O and H, at 450 eV, in a periodic amorphous cell of about 72 metal atoms, made self-consistent at the one k-point (¼, ¼, ¼). Each run begins with a rough one in PBEsol, which in a charged cell gives a BRMIX warning, as it starts from neutral atoms. Every run is a single point at a structure that r²SCAN relaxed in our DFT code, in a cell that a learned potential had quenched. A defect's structure is a minimum from a search about one site. It needn't be the lowest there, nor its charge the stable one. The cell has one defect for about 100 O, and a uniform background cancels any charge. Its O are matched to the perfect film's by the least movement, which also names any vacant site, and a distance from the defect is from the nearest of that site and its H. r²SCAN and LAK are meta-GGAs, and HSE06 is a screened hybrid. A shift is a core electron's binding energy, as XPS sees it, less its element's mean in the perfect cell. An initial-state shift has no hole, and is that of the depth of r²SCAN's 1s level, for the metals too. A shift with the hole comes from the cost in total energy of taking an electron from one atom's O 1s, In 3d, Ga 2p or Zn 2p shell and out of the cell, while the valence electrons relax, without spin, and the atoms and the other core electrons are held. That cost less the 1s level's depth is set against its mean over eight O, or two atoms of that metal, drawn at random from the perfect cell, and the difference is added to the initial-state shift. A defect's cell is aligned with the perfect one on the levels of the half of the atoms that lie furthest from the defect. The atoms described are any hydroxyl's O, the nearest metal to any H on metal and, where electrons are trapped, the nearby metal or pair of metals whose spheres gain most s electrons in r²SCAN. Beside an H, those must also match the metals that hold the electrons in our DFT code. If that leaves no O or no metal, the most changed one is added, which is that within 4 Å whose 1s level the defect moves most, up or down. In, Ga and Zn count as bonded to O within 2.65, 2.35 and 2.5 Å, and to H within 2.45, 2.2 and 2.25, and H to O within 1.3. An initial-state shift can have the wrong sign beside a defect: in our first 450 or so defects, r²SCAN's hole added 0.4 to 1.0 eV at a hydroxyl, and took 0.3 to 1.0 eV from a metal with trapped electrons, 0.2 ± 0.1 from a hydride's metal and 0.1 ± 0.2 from an O beside a vacancy. Beside a charged defect that was alone, with no free carriers, the shifts would be roughly 0.2 eV higher for each positive charge and lower for each negative one, which can be 100% of them, and that isn't added. The few drawn atoms leave the zero of the shifts with a hole unsure by about 0.04 eV, or 8% of a shift of 0.5 eV. In five defects' cells, a cutoff of 600 eV or four k-points moved r²SCAN's shifts by at most 0.01 eV, or 2% of their mean size. Between gases, such shifts were within about 5% of those of PySCF with all electrons, though each metal had only two or three gases. No larger cell was tried, and no second code has repeated a film. Against hydroxyls' measured O 1s shifts in eight crystalline hydroxides and oxyhydroxides, r²SCAN's were 14% (0.16 eV) off on average, mostly too small, which passes our bar of 25%. LAK's and HSE06's were 12% off. In amorphous InGaZnO₄, ZnGa₂O₄ and ZnAl₂O₄, seven separations of O 1s from a metal's line, less the same in that metal's own oxide, were 92% (0.23 eV) off in r²SCAN, which misses that bar, though the sources themselves scatter by 0.1 to 0.3 eV. The shifts of metal–metal bonds in GaSe and InSe had the right sign and were 33% too small, but are too few for a test. No shift at a vacancy or a hydride was checked."], "members": [{"member": "cell 1, site 162", "note": "Its form is shallow in r²SCAN, and may ionise in a larger cell. Its form lies over another that a wider search found at its site. Its form is of a sort that in HSE06 is almost never as stable as charge +1, except in Ga-rich films with no In.", "r²SCAN": -2.0}, {"member": "cell 1, site 162, from a later search", "note": "Its form is of a sort that in HSE06 is almost never as stable as charge +1, except in Ga-rich films with no In.", "r²SCAN": 0.0}, {"member": "cell 1, site 167", "note": "Its form lies over another that a wider search found at its site. Its form is of a sort that in HSE06 is almost never as stable as charge +1, except in Ga-rich films with no In.", "r²SCAN": 1.0}, {"member": "cell 1, site 167, from a later search", "note": "Its form is shallow in r²SCAN, and may ionise in a larger cell. Its form lies over another that a wider search found at its site. Its form is of a sort that in HSE06 is almost never as stable as charge +1, except in Ga-rich films with no In.", "r²SCAN": -1.0}, {"member": "cell 1, site 82", "note": "Its form lies over another that a wider search found at its site. Its form is of a sort that in HSE06 is almost never as stable as charge +1, except in Ga-rich films with no In.", "r²SCAN": -1.0}, {"member": "cell 1, site 82, from a later search", "note": "Its form is of a sort that in HSE06 is almost never as stable as charge +1, except in Ga-rich films with no In.", "r²SCAN": -1.0}, {"member": "cell 2, site 117", "note": "Its form is shallow in r²SCAN, and may ionise in a larger cell. Its form lies over another that a wider search found at its site. Its form is of a sort that in HSE06 is almost never as stable as charge +1, except in Ga-rich films with no In.", "r²SCAN": 0.0}, {"member": "cell 2, site 158", "note": "Its form is shallow in r²SCAN, and may ionise in a larger cell. Its form leaves a lasting rearrangement of the film. Its form is of a sort that in HSE06 is almost never as stable as charge +1, except in Ga-rich films with no In.", "r²SCAN": -2.0}, {"member": "cell 2, site 93", "note": "Its form is shallow in r²SCAN, and may ionise in a larger cell. Its form lies over another that a wider search found at its site. Its form is of a sort that in HSE06 is almost never as stable as charge +1, except in Ga-rich films with no In.", "r²SCAN": 0.0}, {"member": "cell 2, site 93, from a later search", "note": "Its form is shallow in r²SCAN, and may ionise in a larger cell. Its form is of a sort that in HSE06 is almost never as stable as charge +1, except in Ga-rich films with no In.", "r²SCAN": 0.0}, {"member": "cell 3, site 101", "note": "Its form leaves a lasting rearrangement of the film. Its form is of a sort that in HSE06 is almost never as stable as charge +1, except in Ga-rich films with no In.", "r²SCAN": 2.0}, {"member": "cell 3, site 127", "note": "Its form is shallow in r²SCAN, and may ionise in a larger cell. Its form is of a sort that in HSE06 is almost never as stable as charge +1, except in Ga-rich films with no In.", "r²SCAN": -1.0}, {"member": "cell 3, site 137", "note": "Its form is of a sort that in HSE06 is almost never as stable as charge +1, except in Ga-rich films with no In.", "r²SCAN": -3.0}, {"member": "cell 4, site 146", "note": "Its form is of a sort that in HSE06 is almost never as stable as charge +1, except in Ga-rich films with no In.", "r²SCAN": 0.0}, {"member": "cell 4, site 168", "note": "Its form is of a sort that in HSE06 is almost never as stable as charge +1, except in Ga-rich films with no In.", "r²SCAN": 0.0}, {"member": "cell 4, site 97", "note": "Its form is shallow in r²SCAN, and may ionise in a larger cell. Its form leaves a lasting rearrangement of the film. Its form lies over another that a wider search found at its site. Its form is of a sort that in HSE06 is almost never as stable as charge +1, except in Ga-rich films with no In.", "r²SCAN": 2.0}, {"member": "cell 5, site 104", "note": "Its form is shallow in r²SCAN, and may ionise in a larger cell. Its form lies over another that a wider search found at its site. Its form is of a sort that in HSE06 is almost never as stable as charge +1, except in Ga-rich films with no In.", "r²SCAN": 0.0}, {"member": "cell 5, site 122", "note": "Its form is shallow in r²SCAN, and may ionise in a larger cell. Its form is of a sort that in HSE06 is almost never as stable as charge +1, except in Ga-rich films with no In.", "r²SCAN": -1.0}, {"member": "cell 5, site 133", "note": "Its form is shallow in r²SCAN, and may ionise in a larger cell. Its form lies over another that a wider search found at its site. Its form is of a sort that in HSE06 is almost never as stable as charge +1, except in Ga-rich films with no In.", "r²SCAN": -2.0}, {"member": "cell 5, site 133, from a later search", "note": "Its form is shallow in r²SCAN, and may ionise in a larger cell. Its form lies over another that a wider search found at its site. Its form is of a sort that in HSE06 is almost never as stable as charge +1, except in Ga-rich films with no In.", "r²SCAN": -1.0}, {"member": "cell 6, site 103", "note": "Its form is of a sort that in HSE06 is almost never as stable as charge +1, except in Ga-rich films with no In.", "r²SCAN": 0.0}, {"member": "cell 6, site 116", "note": "Its form lies over another that a wider search found at its site. Its form is of a sort that in HSE06 is almost never as stable as charge +1, except in Ga-rich films with no In.", "r²SCAN": 1.0}, {"member": "cell 6, site 72", "note": "Its form is of a sort that in HSE06 is almost never as stable as charge +1, except in Ga-rich films with no In.", "r²SCAN": 0.0}, {"member": "cell 7, site 124", "note": "Its form leaves a lasting rearrangement of the film. Its form is of a sort that in HSE06 is almost never as stable as charge +1, except in Ga-rich films with no In. Its form relaxes to another structure in HSE06.", "r²SCAN": 2.0}, {"member": "cell 7, site 93", "note": "Its form lies over another that a wider search found at its site. Its form is of a sort that in HSE06 is almost never as stable as charge +1, except in Ga-rich films with no In.", "r²SCAN": 1.0}, {"member": "cell 7, site 93, from a later search", "note": "Its form is of a sort that in HSE06 is almost never as stable as charge +1, except in Ga-rich films with no In.", "r²SCAN": 0.0}, {"member": "cell 7, site 98", "note": "Its form lies over another that a wider search found at its site. Its form is of a sort that in HSE06 is almost never as stable as charge +1, except in Ga-rich films with no In.", "r²SCAN": 0.0}, {"member": "cell 8, site 117", "note": "Its form lies over another that a wider search found at its site. Its form is of a sort that in HSE06 is almost never as stable as charge +1, except in Ga-rich films with no In.", "r²SCAN": -1.0}, {"member": "cell 8, site 119", "note": "Its form is shallow in r²SCAN, and may ionise in a larger cell. Its form leaves a lasting rearrangement of the film. Its form is of a sort that in HSE06 is almost never as stable as charge +1, except in Ga-rich films with no In.", "r²SCAN": -1.0}, {"member": "cell 8, site 137", "note": "Its form is shallow in r²SCAN, and may ionise in a larger cell. Its form is of a sort that in HSE06 is almost never as stable as charge +1, except in Ga-rich films with no In.", "r²SCAN": -2.0}]}, {"quantity": "the change from the perfect film in the mean initial-state shift of the O within 4 Å of the defect at charge +1, in eV", "methods_and_checks": ["Plane-wave PAW DFT in VASP 6.6.1, with the potentials In_d, Ga_d_GW, Zn, O and H, at 450 eV, in a periodic amorphous cell of about 72 metal atoms, made self-consistent at the one k-point (¼, ¼, ¼). Each run begins with a rough one in PBEsol, which in a charged cell gives a BRMIX warning, as it starts from neutral atoms. Every run is a single point at a structure that r²SCAN relaxed in our DFT code, in a cell that a learned potential had quenched. A defect's structure is a minimum from a search about one site. It needn't be the lowest there, nor its charge the stable one. The cell has one defect for about 100 O, and a uniform background cancels any charge. Its O are matched to the perfect film's by the least movement, which also names any vacant site, and a distance from the defect is from the nearest of that site and its H. r²SCAN and LAK are meta-GGAs, and HSE06 is a screened hybrid. A shift is a core electron's binding energy, as XPS sees it, less its element's mean in the perfect cell. An initial-state shift has no hole, and is that of the depth of r²SCAN's 1s level, for the metals too. A shift with the hole comes from the cost in total energy of taking an electron from one atom's O 1s, In 3d, Ga 2p or Zn 2p shell and out of the cell, while the valence electrons relax, without spin, and the atoms and the other core electrons are held. That cost less the 1s level's depth is set against its mean over eight O, or two atoms of that metal, drawn at random from the perfect cell, and the difference is added to the initial-state shift. A defect's cell is aligned with the perfect one on the levels of the half of the atoms that lie furthest from the defect. The atoms described are any hydroxyl's O, the nearest metal to any H on metal and, where electrons are trapped, the nearby metal or pair of metals whose spheres gain most s electrons in r²SCAN. Beside an H, those must also match the metals that hold the electrons in our DFT code. If that leaves no O or no metal, the most changed one is added, which is that within 4 Å whose 1s level the defect moves most, up or down. In, Ga and Zn count as bonded to O within 2.65, 2.35 and 2.5 Å, and to H within 2.45, 2.2 and 2.25, and H to O within 1.3. An initial-state shift can have the wrong sign beside a defect: in our first 450 or so defects, r²SCAN's hole added 0.4 to 1.0 eV at a hydroxyl, and took 0.3 to 1.0 eV from a metal with trapped electrons, 0.2 ± 0.1 from a hydride's metal and 0.1 ± 0.2 from an O beside a vacancy. Beside a charged defect that was alone, with no free carriers, the shifts would be roughly 0.2 eV higher for each positive charge and lower for each negative one, which can be 100% of them, and that isn't added. The few drawn atoms leave the zero of the shifts with a hole unsure by about 0.04 eV, or 8% of a shift of 0.5 eV. In five defects' cells, a cutoff of 600 eV or four k-points moved r²SCAN's shifts by at most 0.01 eV, or 2% of their mean size. Between gases, such shifts were within about 5% of those of PySCF with all electrons, though each metal had only two or three gases. No larger cell was tried, and no second code has repeated a film. Against hydroxyls' measured O 1s shifts in eight crystalline hydroxides and oxyhydroxides, r²SCAN's were 14% (0.16 eV) off on average, mostly too small, which passes our bar of 25%. LAK's and HSE06's were 12% off. In amorphous InGaZnO₄, ZnGa₂O₄ and ZnAl₂O₄, seven separations of O 1s from a metal's line, less the same in that metal's own oxide, were 92% (0.23 eV) off in r²SCAN, which misses that bar, though the sources themselves scatter by 0.1 to 0.3 eV. The shifts of metal–metal bonds in GaSe and InSe had the right sign and were 33% too small, but are too few for a test. No shift at a vacancy or a hydride was checked."], "members": [{"member": "cell 1, site 162", "r²SCAN": -0.1}, {"member": "cell 1, site 167", "note": "Its form leaves a lasting rearrangement of the film.", "r²SCAN": 0.39}, {"member": "cell 1, site 82"}, {"member": "cell 2, site 117", "note": "Its form leaves a lasting rearrangement of the film.", "r²SCAN": -0.11}, {"member": "cell 2, site 158", "r²SCAN": 0.08}, {"member": "cell 2, site 93", "r²SCAN": 0.12}, {"member": "cell 3, site 101", "note": "Its form leaves a lasting rearrangement of the film.", "r²SCAN": 0.31}, {"member": "cell 3, site 127", "note": "Its form leaves a lasting rearrangement of the film.", "r²SCAN": 0.05}, {"member": "cell 3, site 137", "r²SCAN": 0.02}, {"member": "cell 4, site 146", "r²SCAN": 0.22}, {"member": "cell 4, site 168", "r²SCAN": 0.24}, {"member": "cell 4, site 97", "r²SCAN": 0.12}, {"member": "cell 5, site 104", "r²SCAN": 0.15}, {"member": "cell 5, site 122", "note": "Its form leaves a lasting rearrangement of the film.", "r²SCAN": 0.13}, {"member": "cell 5, site 133", "r²SCAN": 0.13}, {"member": "cell 6, site 103", "r²SCAN": 0.11}, {"member": "cell 6, site 116", "note": "Its form leaves a lasting rearrangement of the film.", "r²SCAN": 0.08}, {"member": "cell 6, site 72", "r²SCAN": -0.09}, {"member": "cell 7, site 124", "r²SCAN": 0.07}, {"member": "cell 7, site 93", "r²SCAN": 0.12}, {"member": "cell 7, site 98", "note": "Its form leaves a lasting rearrangement of the film.", "r²SCAN": 0.02}, {"member": "cell 8, site 117", "r²SCAN": 0.01}, {"member": "cell 8, site 119", "note": "Its form leaves a lasting rearrangement of the film.", "r²SCAN": -0.11}, {"member": "cell 8, site 137", "r²SCAN": 0.07}]}, {"quantity": "the change from the perfect film in the number of the cell's O with an initial-state shift of over +0.8 eV at charge +1", "methods_and_checks": ["Plane-wave PAW DFT in VASP 6.6.1, with the potentials In_d, Ga_d_GW, Zn, O and H, at 450 eV, in a periodic amorphous cell of about 72 metal atoms, made self-consistent at the one k-point (¼, ¼, ¼). Each run begins with a rough one in PBEsol, which in a charged cell gives a BRMIX warning, as it starts from neutral atoms. Every run is a single point at a structure that r²SCAN relaxed in our DFT code, in a cell that a learned potential had quenched. A defect's structure is a minimum from a search about one site. It needn't be the lowest there, nor its charge the stable one. The cell has one defect for about 100 O, and a uniform background cancels any charge. Its O are matched to the perfect film's by the least movement, which also names any vacant site, and a distance from the defect is from the nearest of that site and its H. r²SCAN and LAK are meta-GGAs, and HSE06 is a screened hybrid. A shift is a core electron's binding energy, as XPS sees it, less its element's mean in the perfect cell. An initial-state shift has no hole, and is that of the depth of r²SCAN's 1s level, for the metals too. A shift with the hole comes from the cost in total energy of taking an electron from one atom's O 1s, In 3d, Ga 2p or Zn 2p shell and out of the cell, while the valence electrons relax, without spin, and the atoms and the other core electrons are held. That cost less the 1s level's depth is set against its mean over eight O, or two atoms of that metal, drawn at random from the perfect cell, and the difference is added to the initial-state shift. A defect's cell is aligned with the perfect one on the levels of the half of the atoms that lie furthest from the defect. The atoms described are any hydroxyl's O, the nearest metal to any H on metal and, where electrons are trapped, the nearby metal or pair of metals whose spheres gain most s electrons in r²SCAN. Beside an H, those must also match the metals that hold the electrons in our DFT code. If that leaves no O or no metal, the most changed one is added, which is that within 4 Å whose 1s level the defect moves most, up or down. In, Ga and Zn count as bonded to O within 2.65, 2.35 and 2.5 Å, and to H within 2.45, 2.2 and 2.25, and H to O within 1.3. An initial-state shift can have the wrong sign beside a defect: in our first 450 or so defects, r²SCAN's hole added 0.4 to 1.0 eV at a hydroxyl, and took 0.3 to 1.0 eV from a metal with trapped electrons, 0.2 ± 0.1 from a hydride's metal and 0.1 ± 0.2 from an O beside a vacancy. Beside a charged defect that was alone, with no free carriers, the shifts would be roughly 0.2 eV higher for each positive charge and lower for each negative one, which can be 100% of them, and that isn't added. The few drawn atoms leave the zero of the shifts with a hole unsure by about 0.04 eV, or 8% of a shift of 0.5 eV. In five defects' cells, a cutoff of 600 eV or four k-points moved r²SCAN's shifts by at most 0.01 eV, or 2% of their mean size. Between gases, such shifts were within about 5% of those of PySCF with all electrons, though each metal had only two or three gases. No larger cell was tried, and no second code has repeated a film. Against hydroxyls' measured O 1s shifts in eight crystalline hydroxides and oxyhydroxides, r²SCAN's were 14% (0.16 eV) off on average, mostly too small, which passes our bar of 25%. LAK's and HSE06's were 12% off. In amorphous InGaZnO₄, ZnGa₂O₄ and ZnAl₂O₄, seven separations of O 1s from a metal's line, less the same in that metal's own oxide, were 92% (0.23 eV) off in r²SCAN, which misses that bar, though the sources themselves scatter by 0.1 to 0.3 eV. The shifts of metal–metal bonds in GaSe and InSe had the right sign and were 33% too small, but are too few for a test. No shift at a vacancy or a hydride was checked."], "members": [{"member": "cell 1, site 162", "r²SCAN": -1.0}, {"member": "cell 1, site 167", "note": "Its form leaves a lasting rearrangement of the film.", "r²SCAN": 1.0}, {"member": "cell 1, site 82", "r²SCAN": 1.0}, {"member": "cell 2, site 117", "note": "Its form leaves a lasting rearrangement of the film.", "r²SCAN": 0.0}, {"member": "cell 2, site 158", "r²SCAN": 0.0}, {"member": "cell 2, site 93", "r²SCAN": 0.0}, {"member": "cell 3, site 101", "note": "Its form leaves a lasting rearrangement of the film.", "r²SCAN": 1.0}, {"member": "cell 3, site 127", "note": "Its form leaves a lasting rearrangement of the film.", "r²SCAN": -1.0}, {"member": "cell 3, site 137", "r²SCAN": -1.0}, {"member": "cell 4, site 146", "r²SCAN": 1.0}, {"member": "cell 4, site 168", "r²SCAN": 0.0}, {"member": "cell 4, site 97", "r²SCAN": 1.0}, {"member": "cell 5, site 104", "r²SCAN": 1.0}, {"member": "cell 5, site 122", "note": "Its form leaves a lasting rearrangement of the film.", "r²SCAN": 0.0}, {"member": "cell 5, site 133", "r²SCAN": 0.0}, {"member": "cell 6, site 103", "r²SCAN": 0.0}, {"member": "cell 6, site 116", "note": "Its form leaves a lasting rearrangement of the film.", "r²SCAN": 2.0}, {"member": "cell 6, site 72", "r²SCAN": 1.0}, {"member": "cell 7, site 124", "r²SCAN": 0.0}, {"member": "cell 7, site 93", "r²SCAN": 0.0}, {"member": "cell 7, site 98", "note": "Its form leaves a lasting rearrangement of the film.", "r²SCAN": 0.0}, {"member": "cell 8, site 117", "r²SCAN": -2.0}, {"member": "cell 8, site 119", "note": "Its form leaves a lasting rearrangement of the film.", "r²SCAN": -1.0}, {"member": "cell 8, site 137", "r²SCAN": 1.0}]}, {"quantity": "the Ga 2p shift of the nearest metal to an H on metal at charge +1, with the hole, in eV", "methods_and_checks": ["Plane-wave PAW DFT in VASP 6.6.1, with the potentials In_d, Ga_d_GW, Zn, O and H, at 450 eV, in a periodic amorphous cell of about 72 metal atoms, made self-consistent at the one k-point (¼, ¼, ¼). Each run begins with a rough one in PBEsol, which in a charged cell gives a BRMIX warning, as it starts from neutral atoms. Every run is a single point at a structure that r²SCAN relaxed in our DFT code, in a cell that a learned potential had quenched. A defect's structure is a minimum from a search about one site. It needn't be the lowest there, nor its charge the stable one. The cell has one defect for about 100 O, and a uniform background cancels any charge. Its O are matched to the perfect film's by the least movement, which also names any vacant site, and a distance from the defect is from the nearest of that site and its H. r²SCAN and LAK are meta-GGAs, and HSE06 is a screened hybrid. A shift is a core electron's binding energy, as XPS sees it, less its element's mean in the perfect cell. An initial-state shift has no hole, and is that of the depth of r²SCAN's 1s level, for the metals too. A shift with the hole comes from the cost in total energy of taking an electron from one atom's O 1s, In 3d, Ga 2p or Zn 2p shell and out of the cell, while the valence electrons relax, without spin, and the atoms and the other core electrons are held. That cost less the 1s level's depth is set against its mean over eight O, or two atoms of that metal, drawn at random from the perfect cell, and the difference is added to the initial-state shift. A defect's cell is aligned with the perfect one on the levels of the half of the atoms that lie furthest from the defect. The atoms described are any hydroxyl's O, the nearest metal to any H on metal and, where electrons are trapped, the nearby metal or pair of metals whose spheres gain most s electrons in r²SCAN. Beside an H, those must also match the metals that hold the electrons in our DFT code. If that leaves no O or no metal, the most changed one is added, which is that within 4 Å whose 1s level the defect moves most, up or down. In, Ga and Zn count as bonded to O within 2.65, 2.35 and 2.5 Å, and to H within 2.45, 2.2 and 2.25, and H to O within 1.3. An initial-state shift can have the wrong sign beside a defect: in our first 450 or so defects, r²SCAN's hole added 0.4 to 1.0 eV at a hydroxyl, and took 0.3 to 1.0 eV from a metal with trapped electrons, 0.2 ± 0.1 from a hydride's metal and 0.1 ± 0.2 from an O beside a vacancy. Beside a charged defect that was alone, with no free carriers, the shifts would be roughly 0.2 eV higher for each positive charge and lower for each negative one, which can be 100% of them, and that isn't added. The few drawn atoms leave the zero of the shifts with a hole unsure by about 0.04 eV, or 8% of a shift of 0.5 eV. In five defects' cells, a cutoff of 600 eV or four k-points moved r²SCAN's shifts by at most 0.01 eV, or 2% of their mean size. Between gases, such shifts were within about 5% of those of PySCF with all electrons, though each metal had only two or three gases. No larger cell was tried, and no second code has repeated a film. Against hydroxyls' measured O 1s shifts in eight crystalline hydroxides and oxyhydroxides, r²SCAN's were 14% (0.16 eV) off on average, mostly too small, which passes our bar of 25%. LAK's and HSE06's were 12% off. In amorphous InGaZnO₄, ZnGa₂O₄ and ZnAl₂O₄, seven separations of O 1s from a metal's line, less the same in that metal's own oxide, were 92% (0.23 eV) off in r²SCAN, which misses that bar, though the sources themselves scatter by 0.1 to 0.3 eV. The shifts of metal–metal bonds in GaSe and InSe had the right sign and were 33% too small, but are too few for a test. No shift at a vacancy or a hydride was checked."], "members": [{"member": "cell 1, site 162, Ga 37 (3 O and 1 H)", "LAK": 0.21}, {"member": "cell 1, site 167, Ga 49 (3 O and 1 H)", "note": "Its form leaves a lasting rearrangement of the film.", "r²SCAN": 0.13, "LAK": 0.13, "HSE06": 0.13}, {"member": "cell 1, site 82, Ga 30 (3 O and 1 H)", "r²SCAN": 0.08, "LAK": 0.07, "HSE06": 0.09}, {"member": "cell 2, site 117, Ga 45 (4 O and 1 H)", "note": "Its form leaves a lasting rearrangement of the film.", "r²SCAN": 0.28, "LAK": 0.27, "HSE06": 0.26}, {"member": "cell 2, site 158, Ga 43 (3 O and 1 H)", "r²SCAN": 0.22, "LAK": 0.16, "HSE06": 0.22}, {"member": "cell 2, site 93, Ga 47 (4 O and 1 H)", "r²SCAN": -0.2, "LAK": -0.23, "HSE06": -0.22}, {"member": "cell 3, site 101, Ga 52 (3 O and 1 H)", "note": "Its form leaves a lasting rearrangement of the film.", "r²SCAN": 0.2, "LAK": 0.21, "HSE06": 0.2}, {"member": "cell 3, site 127, Ga 37 (4 O and 1 H)", "note": "Its form leaves a lasting rearrangement of the film.", "r²SCAN": 0.11, "LAK": 0.14, "HSE06": 0.12}, {"member": "cell 4, site 146, Ga 59 (3 O and 1 H)", "r²SCAN": 0.67, "LAK": 0.66, "HSE06": 0.68}, {"member": "cell 4, site 168, Ga 50 (3 O and 1 H)", "r²SCAN": 0.53, "LAK": 0.49, "HSE06": 0.57}, {"member": "cell 5, site 104, Ga 48 (3 O and 1 H)", "r²SCAN": -0.21, "LAK": -0.26, "HSE06": -0.23}, {"member": "cell 5, site 122, Ga 28 (4 O and 1 H)", "note": "Its form leaves a lasting rearrangement of the film.", "r²SCAN": 0.12, "LAK": 0.15, "HSE06": 0.09}, {"member": "cell 5, site 133, Ga 47 (3 O and 1 H)", "r²SCAN": -0.56, "LAK": -0.6, "HSE06": -0.6}, {"member": "cell 6, site 103, Ga 49 (4 O and 1 H)", "r²SCAN": 0.4, "HSE06": 0.4}, {"member": "cell 6, site 116, Ga 52 (3 O and 1 H)", "note": "Its form leaves a lasting rearrangement of the film.", "r²SCAN": 0.23, "LAK": 0.25, "HSE06": 0.23}, {"member": "cell 6, site 72, Ga 46 (3 O and 1 H)", "r²SCAN": -0.16, "HSE06": -0.2}, {"member": "cell 7, site 124, Ga 27 (3 O and 1 H)", "r²SCAN": 0.37, "LAK": 0.36, "HSE06": 0.42}, {"member": "cell 7, site 98, Ga 50 (3 O and 1 H)", "note": "Its form leaves a lasting rearrangement of the film.", "r²SCAN": 0.07, "LAK": 0.07, "HSE06": 0.1}, {"member": "cell 8, site 117, Ga 36 (4 O and 1 H)"}]}, {"quantity": "the Ga 2p shift of the nearest metal to an H on metal at charge −1 (with two electrons trapped on metals), with the hole, in eV", "methods_and_checks": ["Plane-wave PAW DFT in VASP 6.6.1, with the potentials In_d, Ga_d_GW, Zn, O and H, at 450 eV, in a periodic amorphous cell of about 72 metal atoms, made self-consistent at the one k-point (¼, ¼, ¼). Each run begins with a rough one in PBEsol, which in a charged cell gives a BRMIX warning, as it starts from neutral atoms. Every run is a single point at a structure that r²SCAN relaxed in our DFT code, in a cell that a learned potential had quenched. A defect's structure is a minimum from a search about one site. It needn't be the lowest there, nor its charge the stable one. The cell has one defect for about 100 O, and a uniform background cancels any charge. Its O are matched to the perfect film's by the least movement, which also names any vacant site, and a distance from the defect is from the nearest of that site and its H. r²SCAN and LAK are meta-GGAs, and HSE06 is a screened hybrid. A shift is a core electron's binding energy, as XPS sees it, less its element's mean in the perfect cell. An initial-state shift has no hole, and is that of the depth of r²SCAN's 1s level, for the metals too. A shift with the hole comes from the cost in total energy of taking an electron from one atom's O 1s, In 3d, Ga 2p or Zn 2p shell and out of the cell, while the valence electrons relax, without spin, and the atoms and the other core electrons are held. That cost less the 1s level's depth is set against its mean over eight O, or two atoms of that metal, drawn at random from the perfect cell, and the difference is added to the initial-state shift. A defect's cell is aligned with the perfect one on the levels of the half of the atoms that lie furthest from the defect. The atoms described are any hydroxyl's O, the nearest metal to any H on metal and, where electrons are trapped, the nearby metal or pair of metals whose spheres gain most s electrons in r²SCAN. Beside an H, those must also match the metals that hold the electrons in our DFT code. If that leaves no O or no metal, the most changed one is added, which is that within 4 Å whose 1s level the defect moves most, up or down. In, Ga and Zn count as bonded to O within 2.65, 2.35 and 2.5 Å, and to H within 2.45, 2.2 and 2.25, and H to O within 1.3. An initial-state shift can have the wrong sign beside a defect: in our first 450 or so defects, r²SCAN's hole added 0.4 to 1.0 eV at a hydroxyl, and took 0.3 to 1.0 eV from a metal with trapped electrons, 0.2 ± 0.1 from a hydride's metal and 0.1 ± 0.2 from an O beside a vacancy. Beside a charged defect that was alone, with no free carriers, the shifts would be roughly 0.2 eV higher for each positive charge and lower for each negative one, which can be 100% of them, and that isn't added. The few drawn atoms leave the zero of the shifts with a hole unsure by about 0.04 eV, or 8% of a shift of 0.5 eV. In five defects' cells, a cutoff of 600 eV or four k-points moved r²SCAN's shifts by at most 0.01 eV, or 2% of their mean size. Between gases, such shifts were within about 5% of those of PySCF with all electrons, though each metal had only two or three gases. No larger cell was tried, and no second code has repeated a film. Against hydroxyls' measured O 1s shifts in eight crystalline hydroxides and oxyhydroxides, r²SCAN's were 14% (0.16 eV) off on average, mostly too small, which passes our bar of 25%. LAK's and HSE06's were 12% off. In amorphous InGaZnO₄, ZnGa₂O₄ and ZnAl₂O₄, seven separations of O 1s from a metal's line, less the same in that metal's own oxide, were 92% (0.23 eV) off in r²SCAN, which misses that bar, though the sources themselves scatter by 0.1 to 0.3 eV. The shifts of metal–metal bonds in GaSe and InSe had the right sign and were 33% too small, but are too few for a test. No shift at a vacancy or a hydride was checked."], "members": [{"member": "cell 1, site 162, Ga 43 (3 O and 1 H)", "note": "Its form is shallow in r²SCAN, and may ionise in a larger cell. Its form lies over another that a wider search found at its site. Its form is of a sort that in HSE06 is almost never as stable as charge +1, except in Ga-rich films with no In.", "r²SCAN": -0.04, "LAK": -0.05, "HSE06": -0.06}, {"member": "cell 1, site 167, Ga 56 (3 O and 1 H)", "note": "Its form lies over another that a wider search found at its site. Its form is of a sort that in HSE06 is almost never as stable as charge +1, except in Ga-rich films with no In.", "r²SCAN": -0.02, "LAK": -0.01, "HSE06": -0.05}, {"member": "cell 1, site 167, from a later search, Ga 49 (4 O and 1 H)", "note": "Its form is shallow in r²SCAN, and may ionise in a larger cell. Its form lies over another that a wider search found at its site. Its form is of a sort that in HSE06 is almost never as stable as charge +1, except in Ga-rich films with no In.", "r²SCAN": -0.38, "LAK": -0.38, "HSE06": -0.39}, {"member": "cell 1, site 82, Ga 30 (3 O and 1 H)", "note": "Its form lies over another that a wider search found at its site. Its form is of a sort that in HSE06 is almost never as stable as charge +1, except in Ga-rich films with no In.", "r²SCAN": -0.2, "LAK": -0.2, "HSE06": -0.22}, {"member": "cell 2, site 117, Ga 29 (3 O and 1 H)", "note": "Its form is shallow in r²SCAN, and may ionise in a larger cell. Its form lies over another that a wider search found at its site. Its form is of a sort that in HSE06 is almost never as stable as charge +1, except in Ga-rich films with no In.", "r²SCAN": -0.37}, {"member": "cell 2, site 158, Ga 43 (3 O and 1 H)", "note": "Its form is shallow in r²SCAN, and may ionise in a larger cell. Its form leaves a lasting rearrangement of the film. Its form is of a sort that in HSE06 is almost never as stable as charge +1, except in Ga-rich films with no In.", "r²SCAN": 0.34, "LAK": 0.28, "HSE06": 0.32}, {"member": "cell 2, site 93, Ga 47 (4 O and 1 H)", "note": "Its form is shallow in r²SCAN, and may ionise in a larger cell. Its form lies over another that a wider search found at its site. Its form is of a sort that in HSE06 is almost never as stable as charge +1, except in Ga-rich films with no In.", "LAK": -0.2, "HSE06": -0.22}, {"member": "cell 2, site 93, from a later search, Ga 47 (4 O and 1 H)", "note": "Its form is shallow in r²SCAN, and may ionise in a larger cell. Its form is of a sort that in HSE06 is almost never as stable as charge +1, except in Ga-rich films with no In.", "r²SCAN": -0.64, "LAK": -0.71, "HSE06": -0.68}, {"member": "cell 3, site 101, Ga 52 (3 O and 1 H)", "note": "Its form leaves a lasting rearrangement of the film. Its form is of a sort that in HSE06 is almost never as stable as charge +1, except in Ga-rich films with no In.", "r²SCAN": 0.13, "LAK": 0.14, "HSE06": 0.14}, {"member": "cell 3, site 127, Ga 37 (4 O and 1 H)", "note": "Its form is shallow in r²SCAN, and may ionise in a larger cell. Its form is of a sort that in HSE06 is almost never as stable as charge +1, except in Ga-rich films with no In.", "r²SCAN": -0.32, "LAK": -0.31, "HSE06": -0.36}, {"member": "cell 4, site 146, Ga 59 (3 O and 1 H)", "note": "Its form is of a sort that in HSE06 is almost never as stable as charge +1, except in Ga-rich films with no In.", "r²SCAN": 0.14, "LAK": 0.11, "HSE06": 0.07}, {"member": "cell 4, site 97, Ga 43 (4 O and 1 H)", "note": "Its form is shallow in r²SCAN, and may ionise in a larger cell. Its form leaves a lasting rearrangement of the film. Its form lies over another that a wider search found at its site. Its form is of a sort that in HSE06 is almost never as stable as charge +1, except in Ga-rich films with no In.", "r²SCAN": -0.43, "LAK": -0.44, "HSE06": -0.49}, {"member": "cell 5, site 104, Ga 48 (4 O and 1 H)", "note": "Its form is shallow in r²SCAN, and may ionise in a larger cell. Its form lies over another that a wider search found at its site. Its form is of a sort that in HSE06 is almost never as stable as charge +1, except in Ga-rich films with no In.", "r²SCAN": -0.7, "LAK": -0.75, "HSE06": -0.73}, {"member": "cell 5, site 122, Ga 33 (3 O and 1 H)", "note": "Its form is shallow in r²SCAN, and may ionise in a larger cell. Its form is of a sort that in HSE06 is almost never as stable as charge +1, except in Ga-rich films with no In.", "r²SCAN": 0.15, "LAK": 0.15, "HSE06": 0.11}, {"member": "cell 5, site 133, Ga 47 (3 O and 1 H)", "note": "Its form is shallow in r²SCAN, and may ionise in a larger cell. Its form lies over another that a wider search found at its site. Its form is of a sort that in HSE06 is almost never as stable as charge +1, except in Ga-rich films with no In.", "r²SCAN": -0.33, "LAK": -0.35, "HSE06": -0.36}, {"member": "cell 6, site 103, Ga 24 (4 O and 1 H)", "note": "Its form is of a sort that in HSE06 is almost never as stable as charge +1, except in Ga-rich films with no In.", "r²SCAN": -0.37, "LAK": -0.34, "HSE06": -0.39}, {"member": "cell 6, site 116, Ga 52 (3 O and 1 H)", "note": "Its form lies over another that a wider search found at its site. Its form is of a sort that in HSE06 is almost never as stable as charge +1, except in Ga-rich films with no In.", "r²SCAN": 0.26, "LAK": 0.26, "HSE06": 0.24}, {"member": "cell 7, site 124, Ga 31 (3 O and 1 H)", "note": "Its form leaves a lasting rearrangement of the film. Its form is of a sort that in HSE06 is almost never as stable as charge +1, except in Ga-rich films with no In. Its form relaxes to another structure in HSE06.", "LAK": 0.16}, {"member": "cell 7, site 98, Ga 48 (4 O and 1 H)", "note": "Its form lies over another that a wider search found at its site. Its form is of a sort that in HSE06 is almost never as stable as charge +1, except in Ga-rich films with no In.", "r²SCAN": -0.6, "LAK": -0.62, "HSE06": -0.62}, {"member": "cell 8, site 117, Ga 36 (4 O and 1 H)", "note": "Its form lies over another that a wider search found at its site. Its form is of a sort that in HSE06 is almost never as stable as charge +1, except in Ga-rich films with no In.", "r²SCAN": -0.33, "LAK": -0.35, "HSE06": -0.37}, {"note": "Its form is shallow in r²SCAN, and may ionise in a larger cell. Its form is of a sort that in HSE06 is almost never as stable as charge +1, except in Ga-rich films with no In.", "r²SCAN": 0.16, "HSE06": 0.15}]}, {"quantity": "the Ga 2p shift of a metal with a share of the trapped electrons at charge −1 (with two electrons trapped on metals), with the hole, in eV", "methods_and_checks": ["Plane-wave PAW DFT in VASP 6.6.1, with the potentials In_d, Ga_d_GW, Zn, O and H, at 450 eV, in a periodic amorphous cell of about 72 metal atoms, made self-consistent at the one k-point (¼, ¼, ¼). Each run begins with a rough one in PBEsol, which in a charged cell gives a BRMIX warning, as it starts from neutral atoms. Every run is a single point at a structure that r²SCAN relaxed in our DFT code, in a cell that a learned potential had quenched. A defect's structure is a minimum from a search about one site. It needn't be the lowest there, nor its charge the stable one. The cell has one defect for about 100 O, and a uniform background cancels any charge. Its O are matched to the perfect film's by the least movement, which also names any vacant site, and a distance from the defect is from the nearest of that site and its H. r²SCAN and LAK are meta-GGAs, and HSE06 is a screened hybrid. A shift is a core electron's binding energy, as XPS sees it, less its element's mean in the perfect cell. An initial-state shift has no hole, and is that of the depth of r²SCAN's 1s level, for the metals too. A shift with the hole comes from the cost in total energy of taking an electron from one atom's O 1s, In 3d, Ga 2p or Zn 2p shell and out of the cell, while the valence electrons relax, without spin, and the atoms and the other core electrons are held. That cost less the 1s level's depth is set against its mean over eight O, or two atoms of that metal, drawn at random from the perfect cell, and the difference is added to the initial-state shift. A defect's cell is aligned with the perfect one on the levels of the half of the atoms that lie furthest from the defect. The atoms described are any hydroxyl's O, the nearest metal to any H on metal and, where electrons are trapped, the nearby metal or pair of metals whose spheres gain most s electrons in r²SCAN. Beside an H, those must also match the metals that hold the electrons in our DFT code. If that leaves no O or no metal, the most changed one is added, which is that within 4 Å whose 1s level the defect moves most, up or down. In, Ga and Zn count as bonded to O within 2.65, 2.35 and 2.5 Å, and to H within 2.45, 2.2 and 2.25, and H to O within 1.3. An initial-state shift can have the wrong sign beside a defect: in our first 450 or so defects, r²SCAN's hole added 0.4 to 1.0 eV at a hydroxyl, and took 0.3 to 1.0 eV from a metal with trapped electrons, 0.2 ± 0.1 from a hydride's metal and 0.1 ± 0.2 from an O beside a vacancy. Beside a charged defect that was alone, with no free carriers, the shifts would be roughly 0.2 eV higher for each positive charge and lower for each negative one, which can be 100% of them, and that isn't added. The few drawn atoms leave the zero of the shifts with a hole unsure by about 0.04 eV, or 8% of a shift of 0.5 eV. In five defects' cells, a cutoff of 600 eV or four k-points moved r²SCAN's shifts by at most 0.01 eV, or 2% of their mean size. Between gases, such shifts were within about 5% of those of PySCF with all electrons, though each metal had only two or three gases. No larger cell was tried, and no second code has repeated a film. Against hydroxyls' measured O 1s shifts in eight crystalline hydroxides and oxyhydroxides, r²SCAN's were 14% (0.16 eV) off on average, mostly too small, which passes our bar of 25%. LAK's and HSE06's were 12% off. In amorphous InGaZnO₄, ZnGa₂O₄ and ZnAl₂O₄, seven separations of O 1s from a metal's line, less the same in that metal's own oxide, were 92% (0.23 eV) off in r²SCAN, which misses that bar, though the sources themselves scatter by 0.1 to 0.3 eV. The shifts of metal–metal bonds in GaSe and InSe had the right sign and were 33% too small, but are too few for a test. No shift at a vacancy or a hydride was checked."], "members": [{"member": "cell 1, site 162, Ga 48 (3 O)", "note": "Its form is shallow in r²SCAN, and may ionise in a larger cell. Its form lies over another that a wider search found at its site. Its form is of a sort that in HSE06 is almost never as stable as charge +1, except in Ga-rich films with no In.", "r²SCAN": -0.63, "LAK": -0.63, "HSE06": -0.68}, {"member": "cell 1, site 162, from a later search, Ga 37 (3 O)", "note": "Its form is of a sort that in HSE06 is almost never as stable as charge +1, except in Ga-rich films with no In.", "LAK": -0.14}, {"member": "cell 1, site 167, Ga 32 (3 O)", "note": "Its form lies over another that a wider search found at its site. Its form is of a sort that in HSE06 is almost never as stable as charge +1, except in Ga-rich films with no In.", "r²SCAN": -0.98, "LAK": -1.01, "HSE06": -1.07}, {"member": "cell 1, site 167, from a later search, Ga 56 (3 O)", "note": "Its form is shallow in r²SCAN, and may ionise in a larger cell. Its form lies over another that a wider search found at its site. Its form is of a sort that in HSE06 is almost never as stable as charge +1, except in Ga-rich films with no In.", "r²SCAN": -0.82, "LAK": -0.84, "HSE06": -0.89}, {"member": "cell 1, site 82, from a later search, Ga 30 (3 O)", "note": "Its form is of a sort that in HSE06 is almost never as stable as charge +1, except in Ga-rich films with no In.", "r²SCAN": -0.84, "LAK": -0.91, "HSE06": -0.87}, {"member": "cell 2, site 117, Ga 45 (3 O)", "note": "Its form is shallow in r²SCAN, and may ionise in a larger cell. Its form lies over another that a wider search found at its site. Its form is of a sort that in HSE06 is almost never as stable as charge +1, except in Ga-rich films with no In.", "r²SCAN": -0.49, "LAK": -0.53, "HSE06": -0.57}, {"member": "cell 2, site 93, Ga 49 (4 O)", "note": "Its form is shallow in r²SCAN, and may ionise in a larger cell. Its form lies over another that a wider search found at its site. Its form is of a sort that in HSE06 is almost never as stable as charge +1, except in Ga-rich films with no In.", "r²SCAN": -0.94, "LAK": -1.0, "HSE06": -1.06}, {"member": "cell 2, site 93, Ga 54 (3 O)", "note": "Its form is shallow in r²SCAN, and may ionise in a larger cell. Its form lies over another that a wider search found at its site. Its form is of a sort that in HSE06 is almost never as stable as charge +1, except in Ga-rich films with no In.", "r²SCAN": -0.91, "LAK": -0.97, "HSE06": -1.02}, {"member": "cell 3, site 127, Ga 44 (3 O)", "note": "Its form is shallow in r²SCAN, and may ionise in a larger cell. Its form is of a sort that in HSE06 is almost never as stable as charge +1, except in Ga-rich films with no In.", "r²SCAN": -0.95, "LAK": -0.98, "HSE06": -1.02}, {"note": "Its form is of a sort that in HSE06 is almost never as stable as charge +1, except in Ga-rich films with no In.", "r²SCAN": -0.61, "LAK": -0.63, "HSE06": -0.63}, {"member": "cell 4, site 168, Ga 50 (3 O)", "note": "Its form is of a sort that in HSE06 is almost never as stable as charge +1, except in Ga-rich films with no In.", "r²SCAN": -0.31, "LAK": -0.39, "HSE06": -0.36}, {"member": "cell 4, site 168, Ga 54 (3 O)", "note": "Its form is of a sort that in HSE06 is almost never as stable as charge +1, except in Ga-rich films with no In.", "r²SCAN": -0.4, "LAK": -0.46, "HSE06": -0.46}, {"member": "cell 5, site 104, Ga 47 (3 O)", "note": "Its form is shallow in r²SCAN, and may ionise in a larger cell. Its form lies over another that a wider search found at its site. Its form is of a sort that in HSE06 is almost never as stable as charge +1, except in Ga-rich films with no In.", "r²SCAN": -0.7, "LAK": -0.8, "HSE06": -0.75}, {"member": "cell 5, site 133, Ga 51 (4 O)", "note": "Its form is shallow in r²SCAN, and may ionise in a larger cell. Its form lies over another that a wider search found at its site. Its form is of a sort that in HSE06 is almost never as stable as charge +1, except in Ga-rich films with no In.", "LAK": -0.5, "HSE06": -0.51}, {"member": "cell 5, site 133, from a later search, Ga 47 (3 O)", "note": "Its form is shallow in r²SCAN, and may ionise in a larger cell. Its form lies over another that a wider search found at its site. Its form is of a sort that in HSE06 is almost never as stable as charge +1, except in Ga-rich films with no In.", "r²SCAN": -0.87, "LAK": -0.94, "HSE06": -0.92}, {"member": "cell 6, site 103, Ga 49 (3 O)", "note": "Its form is of a sort that in HSE06 is almost never as stable as charge +1, except in Ga-rich films with no In.", "r²SCAN": -0.21, "LAK": -0.24, "HSE06": -0.21}, {"member": "cell 6, site 116, Ga 43 (3 O)", "note": "Its form lies over another that a wider search found at its site. Its form is of a sort that in HSE06 is almost never as stable as charge +1, except in Ga-rich films with no In.", "r²SCAN": -0.72, "LAK": -0.76, "HSE06": -0.8}, {"member": "cell 6, site 72, Ga 46 (3 O)", "note": "Its form is of a sort that in HSE06 is almost never as stable as charge +1, except in Ga-rich films with no In.", "r²SCAN": -0.42, "LAK": -0.46}, {"member": "cell 6, site 72, Ga 54 (3 O)", "note": "Its form is of a sort that in HSE06 is almost never as stable as charge +1, except in Ga-rich films with no In.", "r²SCAN": 0.02, "LAK": 0.02, "HSE06": 0.0}, {"member": "cell 7, site 124, Ga 27 (3 O)", "note": "Its form leaves a lasting rearrangement of the film. Its form is of a sort that in HSE06 is almost never as stable as charge +1, except in Ga-rich films with no In. Its form relaxes to another structure in HSE06.", "LAK": -0.51, "HSE06": -0.44}, {"member": "cell 7, site 93, Ga 41 (3 O)", "note": "Its form lies over another that a wider search found at its site. Its form is of a sort that in HSE06 is almost never as stable as charge +1, except in Ga-rich films with no In.", "r²SCAN": -0.41, "HSE06": -0.41}, {"member": "cell 7, site 98, Ga 28 (3 O)", "note": "Its form lies over another that a wider search found at its site. Its form is of a sort that in HSE06 is almost never as stable as charge +1, except in Ga-rich films with no In.", "r²SCAN": -0.21, "LAK": -0.25}, {"member": "cell 7, site 98, Ga 50 (3 O)", "note": "Its form lies over another that a wider search found at its site. Its form is of a sort that in HSE06 is almost never as stable as charge +1, except in Ga-rich films with no In.", "r²SCAN": -0.4, "LAK": -0.42, "HSE06": -0.4}, {"member": "cell 8, site 119, Ga 48 (3 O)", "note": "Its form is shallow in r²SCAN, and may ionise in a larger cell. Its form leaves a lasting rearrangement of the film. Its form is of a sort that in HSE06 is almost never as stable as charge +1, except in Ga-rich films with no In.", "r²SCAN": -0.46, "LAK": -0.48, "HSE06": -0.5}]}, {"quantity": "the In 3d shift of a metal with a share of the trapped electrons at charge −1 (with two electrons trapped on metals), with the hole, in eV", "methods_and_checks": ["Plane-wave PAW DFT in VASP 6.6.1, with the potentials In_d, Ga_d_GW, Zn, O and H, at 450 eV, in a periodic amorphous cell of about 72 metal atoms, made self-consistent at the one k-point (¼, ¼, ¼). Each run begins with a rough one in PBEsol, which in a charged cell gives a BRMIX warning, as it starts from neutral atoms. Every run is a single point at a structure that r²SCAN relaxed in our DFT code, in a cell that a learned potential had quenched. A defect's structure is a minimum from a search about one site. It needn't be the lowest there, nor its charge the stable one. The cell has one defect for about 100 O, and a uniform background cancels any charge. Its O are matched to the perfect film's by the least movement, which also names any vacant site, and a distance from the defect is from the nearest of that site and its H. r²SCAN and LAK are meta-GGAs, and HSE06 is a screened hybrid. A shift is a core electron's binding energy, as XPS sees it, less its element's mean in the perfect cell. An initial-state shift has no hole, and is that of the depth of r²SCAN's 1s level, for the metals too. A shift with the hole comes from the cost in total energy of taking an electron from one atom's O 1s, In 3d, Ga 2p or Zn 2p shell and out of the cell, while the valence electrons relax, without spin, and the atoms and the other core electrons are held. That cost less the 1s level's depth is set against its mean over eight O, or two atoms of that metal, drawn at random from the perfect cell, and the difference is added to the initial-state shift. A defect's cell is aligned with the perfect one on the levels of the half of the atoms that lie furthest from the defect. The atoms described are any hydroxyl's O, the nearest metal to any H on metal and, where electrons are trapped, the nearby metal or pair of metals whose spheres gain most s electrons in r²SCAN. Beside an H, those must also match the metals that hold the electrons in our DFT code. If that leaves no O or no metal, the most changed one is added, which is that within 4 Å whose 1s level the defect moves most, up or down. In, Ga and Zn count as bonded to O within 2.65, 2.35 and 2.5 Å, and to H within 2.45, 2.2 and 2.25, and H to O within 1.3. An initial-state shift can have the wrong sign beside a defect: in our first 450 or so defects, r²SCAN's hole added 0.4 to 1.0 eV at a hydroxyl, and took 0.3 to 1.0 eV from a metal with trapped electrons, 0.2 ± 0.1 from a hydride's metal and 0.1 ± 0.2 from an O beside a vacancy. Beside a charged defect that was alone, with no free carriers, the shifts would be roughly 0.2 eV higher for each positive charge and lower for each negative one, which can be 100% of them, and that isn't added. The few drawn atoms leave the zero of the shifts with a hole unsure by about 0.04 eV, or 8% of a shift of 0.5 eV. In five defects' cells, a cutoff of 600 eV or four k-points moved r²SCAN's shifts by at most 0.01 eV, or 2% of their mean size. Between gases, such shifts were within about 5% of those of PySCF with all electrons, though each metal had only two or three gases. No larger cell was tried, and no second code has repeated a film. Against hydroxyls' measured O 1s shifts in eight crystalline hydroxides and oxyhydroxides, r²SCAN's were 14% (0.16 eV) off on average, mostly too small, which passes our bar of 25%. LAK's and HSE06's were 12% off. In amorphous InGaZnO₄, ZnGa₂O₄ and ZnAl₂O₄, seven separations of O 1s from a metal's line, less the same in that metal's own oxide, were 92% (0.23 eV) off in r²SCAN, which misses that bar, though the sources themselves scatter by 0.1 to 0.3 eV. The shifts of metal–metal bonds in GaSe and InSe had the right sign and were 33% too small, but are too few for a test. No shift at a vacancy or a hydride was checked."], "members": [{"member": "cell 1, site 162, In 15 (5 O)", "note": "Its form is shallow in r²SCAN, and may ionise in a larger cell. Its form lies over another that a wider search found at its site. Its form is of a sort that in HSE06 is almost never as stable as charge +1, except in Ga-rich films with no In.", "r²SCAN": -0.12, "LAK": -0.14}, {"member": "cell 1, site 82, In 1 (4 O)", "note": "Its form lies over another that a wider search found at its site. Its form is of a sort that in HSE06 is almost never as stable as charge +1, except in Ga-rich films with no In.", "r²SCAN": -0.29, "LAK": -0.3, "HSE06": -0.31}, {"member": "cell 1, site 82, In 5 (4 O)", "note": "Its form lies over another that a wider search found at its site. Its form is of a sort that in HSE06 is almost never as stable as charge +1, except in Ga-rich films with no In.", "r²SCAN": 0.21, "LAK": 0.22, "HSE06": 0.22}, {"member": "cell 1, site 82, from a later search, In 14 (4 O)", "note": "Its form is of a sort that in HSE06 is almost never as stable as charge +1, except in Ga-rich films with no In.", "r²SCAN": -0.08, "LAK": -0.07, "HSE06": -0.11}, {"member": "cell 2, site 117, In 7 (4 O)", "note": "Its form is shallow in r²SCAN, and may ionise in a larger cell. Its form lies over another that a wider search found at its site. Its form is of a sort that in HSE06 is almost never as stable as charge +1, except in Ga-rich films with no In.", "r²SCAN": -0.58, "LAK": -0.64, "HSE06": -0.62}, {"member": "cell 2, site 158, In 23 (3 O)", "note": "Its form is shallow in r²SCAN, and may ionise in a larger cell. Its form leaves a lasting rearrangement of the film. Its form is of a sort that in HSE06 is almost never as stable as charge +1, except in Ga-rich films with no In.", "r²SCAN": -0.7, "LAK": -0.69, "HSE06": -0.77}, {"member": "cell 2, site 93, from a later search, In 9 (3 O)", "note": "Its form is shallow in r²SCAN, and may ionise in a larger cell. Its form is of a sort that in HSE06 is almost never as stable as charge +1, except in Ga-rich films with no In.", "r²SCAN": -0.74, "LAK": -0.7, "HSE06": -0.8}, {"member": "cell 3, site 101, In 13 (3 O)", "note": "Its form leaves a lasting rearrangement of the film. Its form is of a sort that in HSE06 is almost never as stable as charge +1, except in Ga-rich films with no In.", "r²SCAN": -0.38, "LAK": -0.38, "HSE06": -0.42}, {"member": "cell 3, site 127, In 4 (4 O and 1 H)", "note": "Its form is shallow in r²SCAN, and may ionise in a larger cell. Its form is of a sort that in HSE06 is almost never as stable as charge +1, except in Ga-rich films with no In.", "r²SCAN": -0.59, "LAK": -0.65, "HSE06": -0.65}, {"note": "Its form is of a sort that in HSE06 is almost never as stable as charge +1, except in Ga-rich films with no In.", "r²SCAN": -0.62, "LAK": -0.66, "HSE06": -0.67}, {"member": "cell 4, site 146, In 17 (4 O)", "note": "Its form is of a sort that in HSE06 is almost never as stable as charge +1, except in Ga-rich films with no In.", "r²SCAN": -0.28, "LAK": -0.28, "HSE06": -0.31}, {"member": "cell 4, site 146, In 23 (4 O)", "note": "Its form is of a sort that in HSE06 is almost never as stable as charge +1, except in Ga-rich films with no In.", "r²SCAN": -0.71, "LAK": -0.75, "HSE06": -0.76}, {"member": "cell 4, site 97, In 0 (4 O)", "note": "Its form is shallow in r²SCAN, and may ionise in a larger cell. Its form leaves a lasting rearrangement of the film. Its form lies over another that a wider search found at its site. Its form is of a sort that in HSE06 is almost never as stable as charge +1, except in Ga-rich films with no In.", "r²SCAN": -0.63, "LAK": -0.66, "HSE06": -0.69}, {"member": "cell 4, site 97, In 5 (5 O)", "note": "Its form is shallow in r²SCAN, and may ionise in a larger cell. Its form leaves a lasting rearrangement of the film. Its form lies over another that a wider search found at its site. Its form is of a sort that in HSE06 is almost never as stable as charge +1, except in Ga-rich films with no In.", "r²SCAN": -0.71, "LAK": -0.74, "HSE06": -0.78}, {"member": "cell 5, site 104, In 5 (4 O)", "note": "Its form is shallow in r²SCAN, and may ionise in a larger cell. Its form lies over another that a wider search found at its site. Its form is of a sort that in HSE06 is almost never as stable as charge +1, except in Ga-rich films with no In.", "r²SCAN": -0.59, "LAK": -0.66, "HSE06": -0.65}, {"member": "cell 5, site 122, In 19 (4 O)", "note": "Its form is shallow in r²SCAN, and may ionise in a larger cell. Its form is of a sort that in HSE06 is almost never as stable as charge +1, except in Ga-rich films with no In.", "r²SCAN": -0.34, "LAK": -0.35, "HSE06": -0.39}, {"member": "cell 5, site 133, In 10 (5 O)", "note": "Its form is shallow in r²SCAN, and may ionise in a larger cell. Its form lies over another that a wider search found at its site. Its form is of a sort that in HSE06 is almost never as stable as charge +1, except in Ga-rich films with no In.", "r²SCAN": -0.44, "LAK": -0.46, "HSE06": -0.52}, {"member": "cell 5, site 133, from a later search, In 16 (3 O and 1 H)", "note": "Its form is shallow in r²SCAN, and may ionise in a larger cell. Its form lies over another that a wider search found at its site. Its form is of a sort that in HSE06 is almost never as stable as charge +1, except in Ga-rich films with no In.", "r²SCAN": -0.41}, {"member": "cell 6, site 103, In 1 (4 O)", "note": "Its form is of a sort that in HSE06 is almost never as stable as charge +1, except in Ga-rich films with no In.", "r²SCAN": 0.09, "LAK": 0.12, "HSE06": 0.07}, {"member": "cell 7, site 124, In 19 (4 O)", "note": "Its form leaves a lasting rearrangement of the film. Its form is of a sort that in HSE06 is almost never as stable as charge +1, except in Ga-rich films with no In. Its form relaxes to another structure in HSE06.", "r²SCAN": -0.42}, {"member": "cell 7, site 93, In 3 (3 O)", "note": "Its form lies over another that a wider search found at its site. Its form is of a sort that in HSE06 is almost never as stable as charge +1, except in Ga-rich films with no In.", "r²SCAN": -0.48, "LAK": -0.53, "HSE06": -0.51}, {"member": "cell 7, site 93, from a later search, In 0 (4 O)", "note": "Its form is of a sort that in HSE06 is almost never as stable as charge +1, except in Ga-rich films with no In.", "LAK": -0.52, "HSE06": -0.52}, {"member": "cell 7, site 93, from a later search, In 10 (3 O)", "note": "Its form is of a sort that in HSE06 is almost never as stable as charge +1, except in Ga-rich films with no In.", "r²SCAN": -0.65, "LAK": -0.72, "HSE06": -0.67}, {"member": "cell 8, site 117, In 23 (4 O)", "note": "Its form lies over another that a wider search found at its site. Its form is of a sort that in HSE06 is almost never as stable as charge +1, except in Ga-rich films with no In.", "r²SCAN": -0.52, "LAK": -0.52, "HSE06": -0.58}, {"member": "cell 8, site 119, In 20 (4 O and 1 H)", "note": "Its form is shallow in r²SCAN, and may ionise in a larger cell. Its form leaves a lasting rearrangement of the film. Its form is of a sort that in HSE06 is almost never as stable as charge +1, except in Ga-rich films with no In.", "r²SCAN": -0.03, "LAK": -0.03, "HSE06": -0.06}, {"note": "Its form is shallow in r²SCAN, and may ionise in a larger cell. Its form is of a sort that in HSE06 is almost never as stable as charge +1, except in Ga-rich films with no In.", "r²SCAN": -0.57, "LAK": -0.51, "HSE06": -0.63}]}, {"quantity": "the O 1s shift of the most changed O within 4 Å at charge −1 (with two electrons trapped on metals), with the hole, in eV", "methods_and_checks": ["Plane-wave PAW DFT in VASP 6.6.1, with the potentials In_d, Ga_d_GW, Zn, O and H, at 450 eV, in a periodic amorphous cell of about 72 metal atoms, made self-consistent at the one k-point (¼, ¼, ¼). Each run begins with a rough one in PBEsol, which in a charged cell gives a BRMIX warning, as it starts from neutral atoms. Every run is a single point at a structure that r²SCAN relaxed in our DFT code, in a cell that a learned potential had quenched. A defect's structure is a minimum from a search about one site. It needn't be the lowest there, nor its charge the stable one. The cell has one defect for about 100 O, and a uniform background cancels any charge. Its O are matched to the perfect film's by the least movement, which also names any vacant site, and a distance from the defect is from the nearest of that site and its H. r²SCAN and LAK are meta-GGAs, and HSE06 is a screened hybrid. A shift is a core electron's binding energy, as XPS sees it, less its element's mean in the perfect cell. An initial-state shift has no hole, and is that of the depth of r²SCAN's 1s level, for the metals too. A shift with the hole comes from the cost in total energy of taking an electron from one atom's O 1s, In 3d, Ga 2p or Zn 2p shell and out of the cell, while the valence electrons relax, without spin, and the atoms and the other core electrons are held. That cost less the 1s level's depth is set against its mean over eight O, or two atoms of that metal, drawn at random from the perfect cell, and the difference is added to the initial-state shift. A defect's cell is aligned with the perfect one on the levels of the half of the atoms that lie furthest from the defect. The atoms described are any hydroxyl's O, the nearest metal to any H on metal and, where electrons are trapped, the nearby metal or pair of metals whose spheres gain most s electrons in r²SCAN. Beside an H, those must also match the metals that hold the electrons in our DFT code. If that leaves no O or no metal, the most changed one is added, which is that within 4 Å whose 1s level the defect moves most, up or down. In, Ga and Zn count as bonded to O within 2.65, 2.35 and 2.5 Å, and to H within 2.45, 2.2 and 2.25, and H to O within 1.3. An initial-state shift can have the wrong sign beside a defect: in our first 450 or so defects, r²SCAN's hole added 0.4 to 1.0 eV at a hydroxyl, and took 0.3 to 1.0 eV from a metal with trapped electrons, 0.2 ± 0.1 from a hydride's metal and 0.1 ± 0.2 from an O beside a vacancy. Beside a charged defect that was alone, with no free carriers, the shifts would be roughly 0.2 eV higher for each positive charge and lower for each negative one, which can be 100% of them, and that isn't added. The few drawn atoms leave the zero of the shifts with a hole unsure by about 0.04 eV, or 8% of a shift of 0.5 eV. In five defects' cells, a cutoff of 600 eV or four k-points moved r²SCAN's shifts by at most 0.01 eV, or 2% of their mean size. Between gases, such shifts were within about 5% of those of PySCF with all electrons, though each metal had only two or three gases. No larger cell was tried, and no second code has repeated a film. Against hydroxyls' measured O 1s shifts in eight crystalline hydroxides and oxyhydroxides, r²SCAN's were 14% (0.16 eV) off on average, mostly too small, which passes our bar of 25%. LAK's and HSE06's were 12% off. In amorphous InGaZnO₄, ZnGa₂O₄ and ZnAl₂O₄, seven separations of O 1s from a metal's line, less the same in that metal's own oxide, were 92% (0.23 eV) off in r²SCAN, which misses that bar, though the sources themselves scatter by 0.1 to 0.3 eV. The shifts of metal–metal bonds in GaSe and InSe had the right sign and were 33% too small, but are too few for a test. No shift at a vacancy or a hydride was checked."], "members": [{"member": "cell 1, site 162, O 135 (InGa2)", "note": "Its form is shallow in r²SCAN, and may ionise in a larger cell. Its form lies over another that a wider search found at its site. Its form is of a sort that in HSE06 is almost never as stable as charge +1, except in Ga-rich films with no In.", "r²SCAN": -0.68, "LAK": -0.71, "HSE06": -0.72}, {"member": "cell 1, site 162, from a later search, O 165 (InGa2)", "note": "Its form is of a sort that in HSE06 is almost never as stable as charge +1, except in Ga-rich films with no In.", "r²SCAN": -0.7, "LAK": -0.7, "HSE06": -0.71}, {"member": "cell 1, site 167, O 83 (GaZn2)", "note": "Its form lies over another that a wider search found at its site. Its form is of a sort that in HSE06 is almost never as stable as charge +1, except in Ga-rich films with no In.", "r²SCAN": -0.41, "LAK": -0.42, "HSE06": -0.46}, {"member": "cell 1, site 167, from a later search, O 73 (Ga2Zn)", "note": "Its form is shallow in r²SCAN, and may ionise in a larger cell. Its form lies over another that a wider search found at its site. Its form is of a sort that in HSE06 is almost never as stable as charge +1, except in Ga-rich films with no In.", "r²SCAN": -0.11, "LAK": -0.11, "HSE06": -0.13}, {"member": "cell 1, site 82, O 108 (In2Ga)", "note": "Its form lies over another that a wider search found at its site. Its form is of a sort that in HSE06 is almost never as stable as charge +1, except in Ga-rich films with no In.", "r²SCAN": 0.32, "LAK": 0.35, "HSE06": 0.35}, {"note": "Its form is of a sort that in HSE06 is almost never as stable as charge +1, except in Ga-rich films with no In.", "r²SCAN": -0.87, "LAK": -0.89, "HSE06": -0.88}, {"member": "cell 2, site 117, O 85 (InGaZn)", "note": "Its form is shallow in r²SCAN, and may ionise in a larger cell. Its form lies over another that a wider search found at its site. Its form is of a sort that in HSE06 is almost never as stable as charge +1, except in Ga-rich films with no In.", "r²SCAN": -0.6, "LAK": -0.65, "HSE06": -0.66}, {"member": "cell 2, site 158, O 97 (In2Ga2)", "note": "Its form is shallow in r²SCAN, and may ionise in a larger cell. Its form leaves a lasting rearrangement of the film. Its form is of a sort that in HSE06 is almost never as stable as charge +1, except in Ga-rich films with no In.", "r²SCAN": 0.5, "LAK": 0.46, "HSE06": 0.48}, {"member": "cell 2, site 93, O 171 (Ga3)", "note": "Its form is shallow in r²SCAN, and may ionise in a larger cell. Its form lies over another that a wider search found at its site. Its form is of a sort that in HSE06 is almost never as stable as charge +1, except in Ga-rich films with no In.", "r²SCAN": -0.56, "LAK": -0.6, "HSE06": -0.62}, {"member": "cell 2, site 93, from a later search, O 138 (InGaZn)", "note": "Its form is shallow in r²SCAN, and may ionise in a larger cell. Its form is of a sort that in HSE06 is almost never as stable as charge +1, except in Ga-rich films with no In.", "r²SCAN": -0.22, "LAK": -0.23, "HSE06": -0.25}, {"member": "cell 3, site 101, O 133 (In2Zn)", "note": "Its form leaves a lasting rearrangement of the film. Its form is of a sort that in HSE06 is almost never as stable as charge +1, except in Ga-rich films with no In.", "r²SCAN": -1.11, "LAK": -1.15, "HSE06": -1.15}, {"member": "cell 3, site 127, O 75 (Ga3)", "note": "Its form is shallow in r²SCAN, and may ionise in a larger cell. Its form is of a sort that in HSE06 is almost never as stable as charge +1, except in Ga-rich films with no In.", "r²SCAN": 0.34, "LAK": 0.36, "HSE06": 0.33}, {"note": "Its form is of a sort that in HSE06 is almost never as stable as charge +1, except in Ga-rich films with no In.", "r²SCAN": 0.24, "LAK": 0.25, "HSE06": 0.26}, {"member": "cell 4, site 146, O 112 (In2GaZn)", "note": "Its form is of a sort that in HSE06 is almost never as stable as charge +1, except in Ga-rich films with no In.", "r²SCAN": -0.09, "LAK": -0.13, "HSE06": -0.13}, {"member": "cell 4, site 168, O 141 (In2GaZn)", "note": "Its form is of a sort that in HSE06 is almost never as stable as charge +1, except in Ga-rich films with no In.", "r²SCAN": 0.03, "LAK": 0.01, "HSE06": 0.03}, {"member": "cell 4, site 97, O 156 (In3)", "note": "Its form is shallow in r²SCAN, and may ionise in a larger cell. Its form leaves a lasting rearrangement of the film. Its form lies over another that a wider search found at its site. Its form is of a sort that in HSE06 is almost never as stable as charge +1, except in Ga-rich films with no In.", "r²SCAN": -1.21, "LAK": -1.27, "HSE06": -1.24}, {"note": "Its form is shallow in r²SCAN, and may ionise in a larger cell. Its form lies over another that a wider search found at its site. Its form is of a sort that in HSE06 is almost never as stable as charge +1, except in Ga-rich films with no In.", "r²SCAN": -1.08, "LAK": -1.15, "HSE06": -1.12}, {"member": "cell 5, site 122, O 168 (In2GaZn)", "note": "Its form is shallow in r²SCAN, and may ionise in a larger cell. Its form is of a sort that in HSE06 is almost never as stable as charge +1, except in Ga-rich films with no In.", "r²SCAN": 0.83, "LAK": 0.83, "HSE06": 0.87}, {"member": "cell 5, site 133, O 95 (InGa2Zn)", "note": "Its form is shallow in r²SCAN, and may ionise in a larger cell. Its form lies over another that a wider search found at its site. Its form is of a sort that in HSE06 is almost never as stable as charge +1, except in Ga-rich films with no In.", "r²SCAN": -0.24, "LAK": -0.26, "HSE06": -0.26}, {"member": "cell 5, site 133, from a later search, O 152 (In2Ga2)", "note": "Its form is shallow in r²SCAN, and may ionise in a larger cell. Its form lies over another that a wider search found at its site. Its form is of a sort that in HSE06 is almost never as stable as charge +1, except in Ga-rich films with no In.", "r²SCAN": 0.35, "LAK": 0.36, "HSE06": 0.36}, {"member": "cell 6, site 103, O 158 (In2GaZn)", "note": "Its form is of a sort that in HSE06 is almost never as stable as charge +1, except in Ga-rich films with no In.", "r²SCAN": -0.65, "LAK": -0.66, "HSE06": -0.69}, {"member": "cell 6, site 116, O 126 (In2Ga)", "note": "Its form lies over another that a wider search found at its site. Its form is of a sort that in HSE06 is almost never as stable as charge +1, except in Ga-rich films with no In.", "r²SCAN": -0.11, "LAK": -0.1, "HSE06": -0.11}, {"member": "cell 6, site 72, O 140 (In3Ga)", "note": "Its form is of a sort that in HSE06 is almost never as stable as charge +1, except in Ga-rich films with no In.", "r²SCAN": -0.34, "LAK": -0.34, "HSE06": -0.37}, {"note": "Its form leaves a lasting rearrangement of the film. Its form is of a sort that in HSE06 is almost never as stable as charge +1, except in Ga-rich films with no In. Its form relaxes to another structure in HSE06.", "r²SCAN": -0.61, "LAK": -0.64, "HSE06": -0.61}, {"member": "cell 7, site 93, O 146 (InGaZn)", "note": "Its form lies over another that a wider search found at its site. Its form is of a sort that in HSE06 is almost never as stable as charge +1, except in Ga-rich films with no In.", "r²SCAN": -0.2, "LAK": -0.23, "HSE06": -0.24}, {"member": "cell 7, site 93, from a later search, O 118 (In2Ga)", "note": "Its form is of a sort that in HSE06 is almost never as stable as charge +1, except in Ga-rich films with no In.", "r²SCAN": -0.72, "LAK": -0.76, "HSE06": -0.76}, {"member": "cell 7, site 98, O 91 (In2GaZn)", "note": "Its form lies over another that a wider search found at its site. Its form is of a sort that in HSE06 is almost never as stable as charge +1, except in Ga-rich films with no In.", "r²SCAN": -0.91, "LAK": -0.96, "HSE06": -0.93}, {"member": "cell 8, site 117, O 92 (InGaZn2)", "note": "Its form lies over another that a wider search found at its site. Its form is of a sort that in HSE06 is almost never as stable as charge +1, except in Ga-rich films with no In.", "r²SCAN": 0.07, "LAK": 0.05, "HSE06": 0.07}, {"member": "cell 8, site 119, O 108 (Ga2Zn)", "note": "Its form is shallow in r²SCAN, and may ionise in a larger cell. Its form leaves a lasting rearrangement of the film. Its form is of a sort that in HSE06 is almost never as stable as charge +1, except in Ga-rich films with no In.", "r²SCAN": -0.29, "LAK": -0.28, "HSE06": -0.32}, {"note": "Its form is shallow in r²SCAN, and may ionise in a larger cell. Its form is of a sort that in HSE06 is almost never as stable as charge +1, except in Ga-rich films with no In.", "r²SCAN": 0.1, "LAK": 0.09, "HSE06": 0.11}], "agreement": {"margin": 0.05, "all methods": {"on_each_member's_sign": {"agree": 28, "disagree": 0, "too_close_to_tell": 2}, "on_each_pair's_order": {"agree": 407, "disagree": 0, "too_close_to_tell": 28}}, "LAK against r²SCAN": {"on_each_member's_sign": {"agree": 28, "disagree": 0, "too_close_to_tell": 2}, "on_each_pair's_order": {"agree": 407, "disagree": 0, "too_close_to_tell": 28}, "mean_difference": -0.0183, "mean_absolute_difference_as_percent_of_the_mean_size": 5.0, "mean_absolute_difference_in_changes_between_members_as_percent_of_their_mean_size": 4.8}, "HSE06 against r²SCAN": {"on_each_member's_sign": {"agree": 29, "disagree": 0, "too_close_to_tell": 1}, "on_each_pair's_order": {"agree": 409, "disagree": 0, "too_close_to_tell": 26}, "mean_difference": -0.019, "mean_absolute_difference_as_percent_of_the_mean_size": 5.5, "mean_absolute_difference_in_changes_between_members_as_percent_of_their_mean_size": 4.9}}}, {"quantity": "the O 1s shift of the most changed O within 4 Å at charge +1, with the hole, in eV", "methods_and_checks": ["Plane-wave PAW DFT in VASP 6.6.1, with the potentials In_d, Ga_d_GW, Zn, O and H, at 450 eV, in a periodic amorphous cell of about 72 metal atoms, made self-consistent at the one k-point (¼, ¼, ¼). Each run begins with a rough one in PBEsol, which in a charged cell gives a BRMIX warning, as it starts from neutral atoms. Every run is a single point at a structure that r²SCAN relaxed in our DFT code, in a cell that a learned potential had quenched. A defect's structure is a minimum from a search about one site. It needn't be the lowest there, nor its charge the stable one. The cell has one defect for about 100 O, and a uniform background cancels any charge. Its O are matched to the perfect film's by the least movement, which also names any vacant site, and a distance from the defect is from the nearest of that site and its H. r²SCAN and LAK are meta-GGAs, and HSE06 is a screened hybrid. A shift is a core electron's binding energy, as XPS sees it, less its element's mean in the perfect cell. An initial-state shift has no hole, and is that of the depth of r²SCAN's 1s level, for the metals too. A shift with the hole comes from the cost in total energy of taking an electron from one atom's O 1s, In 3d, Ga 2p or Zn 2p shell and out of the cell, while the valence electrons relax, without spin, and the atoms and the other core electrons are held. That cost less the 1s level's depth is set against its mean over eight O, or two atoms of that metal, drawn at random from the perfect cell, and the difference is added to the initial-state shift. A defect's cell is aligned with the perfect one on the levels of the half of the atoms that lie furthest from the defect. The atoms described are any hydroxyl's O, the nearest metal to any H on metal and, where electrons are trapped, the nearby metal or pair of metals whose spheres gain most s electrons in r²SCAN. Beside an H, those must also match the metals that hold the electrons in our DFT code. If that leaves no O or no metal, the most changed one is added, which is that within 4 Å whose 1s level the defect moves most, up or down. In, Ga and Zn count as bonded to O within 2.65, 2.35 and 2.5 Å, and to H within 2.45, 2.2 and 2.25, and H to O within 1.3. An initial-state shift can have the wrong sign beside a defect: in our first 450 or so defects, r²SCAN's hole added 0.4 to 1.0 eV at a hydroxyl, and took 0.3 to 1.0 eV from a metal with trapped electrons, 0.2 ± 0.1 from a hydride's metal and 0.1 ± 0.2 from an O beside a vacancy. Beside a charged defect that was alone, with no free carriers, the shifts would be roughly 0.2 eV higher for each positive charge and lower for each negative one, which can be 100% of them, and that isn't added. The few drawn atoms leave the zero of the shifts with a hole unsure by about 0.04 eV, or 8% of a shift of 0.5 eV. In five defects' cells, a cutoff of 600 eV or four k-points moved r²SCAN's shifts by at most 0.01 eV, or 2% of their mean size. Between gases, such shifts were within about 5% of those of PySCF with all electrons, though each metal had only two or three gases. No larger cell was tried, and no second code has repeated a film. Against hydroxyls' measured O 1s shifts in eight crystalline hydroxides and oxyhydroxides, r²SCAN's were 14% (0.16 eV) off on average, mostly too small, which passes our bar of 25%. LAK's and HSE06's were 12% off. In amorphous InGaZnO₄, ZnGa₂O₄ and ZnAl₂O₄, seven separations of O 1s from a metal's line, less the same in that metal's own oxide, were 92% (0.23 eV) off in r²SCAN, which misses that bar, though the sources themselves scatter by 0.1 to 0.3 eV. The shifts of metal–metal bonds in GaSe and InSe had the right sign and were 33% too small, but are too few for a test. No shift at a vacancy or a hydride was checked."], "members": [{"member": "cell 1, site 162, O 78 (Ga3)", "r²SCAN": 0.06, "LAK": 0.09, "HSE06": 0.04}, {"member": "cell 1, site 167, O 159 (InGa2)", "note": "Its form leaves a lasting rearrangement of the film.", "r²SCAN": 0.66, "LAK": 0.69, "HSE06": 0.72}, {"member": "cell 1, site 82, O 101 (InGaZn)", "r²SCAN": 0.26, "LAK": 0.28, "HSE06": 0.27}, {"member": "cell 2, site 117, O 107 (In2Ga)", "note": "Its form leaves a lasting rearrangement of the film.", "r²SCAN": -0.3, "LAK": -0.3, "HSE06": -0.31}, {"member": "cell 2, site 158, O 97 (InGa2)", "r²SCAN": 0.4, "LAK": 0.39, "HSE06": 0.43}, {"member": "cell 2, site 93, O 110 (Ga2Zn)", "r²SCAN": -0.03, "LAK": -0.02, "HSE06": -0.05}, {"member": "cell 3, site 101, O 107 (Ga2Zn)", "note": "Its form leaves a lasting rearrangement of the film.", "r²SCAN": 0.85, "LAK": 0.88, "HSE06": 0.89}, {"member": "cell 3, site 127, O 158 (InGaZn)", "note": "Its form leaves a lasting rearrangement of the film.", "r²SCAN": -0.3, "LAK": -0.28, "HSE06": -0.31}, {"r²SCAN": 0.43, "LAK": 0.46}, {"member": "cell 4, site 146, O 87 (In3Ga)", "r²SCAN": 0.04, "LAK": 0.03, "HSE06": 0.05}, {"member": "cell 4, site 168, O 170 (In2Zn)", "r²SCAN": 0.23, "LAK": 0.25, "HSE06": 0.24}, {"member": "cell 4, site 97, O 80 (In2Ga)", "r²SCAN": 0.52, "LAK": 0.55, "HSE06": 0.55}, {"member": "cell 5, site 104, O 105 (In3Ga)", "r²SCAN": 0.68, "LAK": 0.7, "HSE06": 0.73}, {"member": "cell 5, site 122, O 86 (InGa2)", "note": "Its form leaves a lasting rearrangement of the film.", "r²SCAN": 0.02, "LAK": 0.04, "HSE06": 0.02}, {"member": "cell 5, site 133, O 143 (InGa2Zn)", "r²SCAN": 0.29, "LAK": 0.29, "HSE06": 0.3}, {"member": "cell 6, site 103, O 132 (In2Ga2)", "r²SCAN": -0.03, "LAK": -0.01, "HSE06": -0.04}, {"note": "Its form leaves a lasting rearrangement of the film.", "r²SCAN": -0.06, "LAK": -0.1, "HSE06": -0.08}, {"member": "cell 6, site 72, O 159 (In2Ga2)", "r²SCAN": -0.27, "LAK": -0.31, "HSE06": -0.28}, {"member": "cell 7, site 124, O 92 (InGa2)", "r²SCAN": 0.24, "LAK": 0.27, "HSE06": 0.26}, {"member": "cell 7, site 93, O 128 (In2Ga)", "r²SCAN": 0.0, "LAK": -0.01, "HSE06": -0.01}, {"member": "cell 7, site 98, O 87 (InGaZn)", "note": "Its form leaves a lasting rearrangement of the film.", "r²SCAN": -0.21, "LAK": -0.21, "HSE06": -0.23}, {"member": "cell 8, site 117, O 116 (InGaZn)", "r²SCAN": -0.44, "LAK": -0.44}, {"member": "cell 8, site 119, O 108 (Ga2Zn)", "note": "Its form leaves a lasting rearrangement of the film.", "r²SCAN": -0.08, "LAK": -0.08, "HSE06": -0.11}]}, {"quantity": "the In 3d shift of the nearest metal to an H on metal at charge −1 (with two electrons trapped on metals), with the hole, in eV", "methods_and_checks": ["Plane-wave PAW DFT in VASP 6.6.1, with the potentials In_d, Ga_d_GW, Zn, O and H, at 450 eV, in a periodic amorphous cell of about 72 metal atoms, made self-consistent at the one k-point (¼, ¼, ¼). Each run begins with a rough one in PBEsol, which in a charged cell gives a BRMIX warning, as it starts from neutral atoms. Every run is a single point at a structure that r²SCAN relaxed in our DFT code, in a cell that a learned potential had quenched. A defect's structure is a minimum from a search about one site. It needn't be the lowest there, nor its charge the stable one. The cell has one defect for about 100 O, and a uniform background cancels any charge. Its O are matched to the perfect film's by the least movement, which also names any vacant site, and a distance from the defect is from the nearest of that site and its H. r²SCAN and LAK are meta-GGAs, and HSE06 is a screened hybrid. A shift is a core electron's binding energy, as XPS sees it, less its element's mean in the perfect cell. An initial-state shift has no hole, and is that of the depth of r²SCAN's 1s level, for the metals too. A shift with the hole comes from the cost in total energy of taking an electron from one atom's O 1s, In 3d, Ga 2p or Zn 2p shell and out of the cell, while the valence electrons relax, without spin, and the atoms and the other core electrons are held. That cost less the 1s level's depth is set against its mean over eight O, or two atoms of that metal, drawn at random from the perfect cell, and the difference is added to the initial-state shift. A defect's cell is aligned with the perfect one on the levels of the half of the atoms that lie furthest from the defect. The atoms described are any hydroxyl's O, the nearest metal to any H on metal and, where electrons are trapped, the nearby metal or pair of metals whose spheres gain most s electrons in r²SCAN. Beside an H, those must also match the metals that hold the electrons in our DFT code. If that leaves no O or no metal, the most changed one is added, which is that within 4 Å whose 1s level the defect moves most, up or down. In, Ga and Zn count as bonded to O within 2.65, 2.35 and 2.5 Å, and to H within 2.45, 2.2 and 2.25, and H to O within 1.3. An initial-state shift can have the wrong sign beside a defect: in our first 450 or so defects, r²SCAN's hole added 0.4 to 1.0 eV at a hydroxyl, and took 0.3 to 1.0 eV from a metal with trapped electrons, 0.2 ± 0.1 from a hydride's metal and 0.1 ± 0.2 from an O beside a vacancy. Beside a charged defect that was alone, with no free carriers, the shifts would be roughly 0.2 eV higher for each positive charge and lower for each negative one, which can be 100% of them, and that isn't added. The few drawn atoms leave the zero of the shifts with a hole unsure by about 0.04 eV, or 8% of a shift of 0.5 eV. In five defects' cells, a cutoff of 600 eV or four k-points moved r²SCAN's shifts by at most 0.01 eV, or 2% of their mean size. Between gases, such shifts were within about 5% of those of PySCF with all electrons, though each metal had only two or three gases. No larger cell was tried, and no second code has repeated a film. Against hydroxyls' measured O 1s shifts in eight crystalline hydroxides and oxyhydroxides, r²SCAN's were 14% (0.16 eV) off on average, mostly too small, which passes our bar of 25%. LAK's and HSE06's were 12% off. In amorphous InGaZnO₄, ZnGa₂O₄ and ZnAl₂O₄, seven separations of O 1s from a metal's line, less the same in that metal's own oxide, were 92% (0.23 eV) off in r²SCAN, which misses that bar, though the sources themselves scatter by 0.1 to 0.3 eV. The shifts of metal–metal bonds in GaSe and InSe had the right sign and were 33% too small, but are too few for a test. No shift at a vacancy or a hydride was checked."], "members": [{"member": "cell 1, site 162, from a later search, In 17 (4 O and 1 H)", "note": "Its form is of a sort that in HSE06 is almost never as stable as charge +1, except in Ga-rich films with no In.", "r²SCAN": -0.12, "LAK": -0.09, "HSE06": -0.12}, {"member": "cell 4, site 168, In 21 (4 O and 1 H)", "note": "Its form is of a sort that in HSE06 is almost never as stable as charge +1, except in Ga-rich films with no In.", "r²SCAN": -0.22, "LAK": -0.23, "HSE06": -0.24}, {"member": "cell 6, site 72, In 20 (5 O and 1 H)", "note": "Its form is of a sort that in HSE06 is almost never as stable as charge +1, except in Ga-rich films with no In.", "r²SCAN": 0.13, "LAK": 0.15, "HSE06": 0.11}, {"member": "cell 7, site 93, In 0 (4 O and 1 H)", "note": "Its form lies over another that a wider search found at its site. Its form is of a sort that in HSE06 is almost never as stable as charge +1, except in Ga-rich films with no In.", "r²SCAN": 0.28, "LAK": 0.25, "HSE06": 0.29}, {"member": "cell 7, site 93, from a later search, In 3 (4 O and 1 H)", "note": "Its form is of a sort that in HSE06 is almost never as stable as charge +1, except in Ga-rich films with no In.", "r²SCAN": -0.46, "LAK": -0.53, "HSE06": -0.49}], "agreement": {"margin": 0.05, "all methods": {"on_each_member's_sign": {"agree": 5, "disagree": 0}, "on_each_pair's_order": {"agree": 10, "disagree": 0}}, "LAK against r²SCAN": {"on_each_member's_sign": {"agree": 5, "disagree": 0}, "on_each_pair's_order": {"agree": 10, "disagree": 0}, "mean_difference": -0.012, "mean_absolute_difference_as_percent_of_the_mean_size": 13.2, "mean_absolute_difference_in_changes_between_members_as_percent_of_their_mean_size": 13.7}, "HSE06 against r²SCAN": {"on_each_member's_sign": {"agree": 5, "disagree": 0}, "on_each_pair's_order": {"agree": 10, "disagree": 0}, "mean_difference": -0.012, "mean_absolute_difference_as_percent_of_the_mean_size": 6.6, "mean_absolute_difference_in_changes_between_members_as_percent_of_their_mean_size": 5.5}}}, {"quantity": "the Zn 2p shift of a metal with a share of the trapped electrons at charge −1 (with two electrons trapped on metals), with the hole, in eV", "methods_and_checks": ["Plane-wave PAW DFT in VASP 6.6.1, with the potentials In_d, Ga_d_GW, Zn, O and H, at 450 eV, in a periodic amorphous cell of about 72 metal atoms, made self-consistent at the one k-point (¼, ¼, ¼). Each run begins with a rough one in PBEsol, which in a charged cell gives a BRMIX warning, as it starts from neutral atoms. Every run is a single point at a structure that r²SCAN relaxed in our DFT code, in a cell that a learned potential had quenched. A defect's structure is a minimum from a search about one site. It needn't be the lowest there, nor its charge the stable one. The cell has one defect for about 100 O, and a uniform background cancels any charge. Its O are matched to the perfect film's by the least movement, which also names any vacant site, and a distance from the defect is from the nearest of that site and its H. r²SCAN and LAK are meta-GGAs, and HSE06 is a screened hybrid. A shift is a core electron's binding energy, as XPS sees it, less its element's mean in the perfect cell. An initial-state shift has no hole, and is that of the depth of r²SCAN's 1s level, for the metals too. A shift with the hole comes from the cost in total energy of taking an electron from one atom's O 1s, In 3d, Ga 2p or Zn 2p shell and out of the cell, while the valence electrons relax, without spin, and the atoms and the other core electrons are held. That cost less the 1s level's depth is set against its mean over eight O, or two atoms of that metal, drawn at random from the perfect cell, and the difference is added to the initial-state shift. A defect's cell is aligned with the perfect one on the levels of the half of the atoms that lie furthest from the defect. The atoms described are any hydroxyl's O, the nearest metal to any H on metal and, where electrons are trapped, the nearby metal or pair of metals whose spheres gain most s electrons in r²SCAN. Beside an H, those must also match the metals that hold the electrons in our DFT code. If that leaves no O or no metal, the most changed one is added, which is that within 4 Å whose 1s level the defect moves most, up or down. In, Ga and Zn count as bonded to O within 2.65, 2.35 and 2.5 Å, and to H within 2.45, 2.2 and 2.25, and H to O within 1.3. An initial-state shift can have the wrong sign beside a defect: in our first 450 or so defects, r²SCAN's hole added 0.4 to 1.0 eV at a hydroxyl, and took 0.3 to 1.0 eV from a metal with trapped electrons, 0.2 ± 0.1 from a hydride's metal and 0.1 ± 0.2 from an O beside a vacancy. Beside a charged defect that was alone, with no free carriers, the shifts would be roughly 0.2 eV higher for each positive charge and lower for each negative one, which can be 100% of them, and that isn't added. The few drawn atoms leave the zero of the shifts with a hole unsure by about 0.04 eV, or 8% of a shift of 0.5 eV. In five defects' cells, a cutoff of 600 eV or four k-points moved r²SCAN's shifts by at most 0.01 eV, or 2% of their mean size. Between gases, such shifts were within about 5% of those of PySCF with all electrons, though each metal had only two or three gases. No larger cell was tried, and no second code has repeated a film. Against hydroxyls' measured O 1s shifts in eight crystalline hydroxides and oxyhydroxides, r²SCAN's were 14% (0.16 eV) off on average, mostly too small, which passes our bar of 25%. LAK's and HSE06's were 12% off. In amorphous InGaZnO₄, ZnGa₂O₄ and ZnAl₂O₄, seven separations of O 1s from a metal's line, less the same in that metal's own oxide, were 92% (0.23 eV) off in r²SCAN, which misses that bar, though the sources themselves scatter by 0.1 to 0.3 eV. The shifts of metal–metal bonds in GaSe and InSe had the right sign and were 33% too small, but are too few for a test. No shift at a vacancy or a hydride was checked."], "members": [{"member": "cell 1, site 167, from a later search, Zn 70 (2 O and 1 H)", "note": "Its form is shallow in r²SCAN, and may ionise in a larger cell. Its form lies over another that a wider search found at its site. Its form is of a sort that in HSE06 is almost never as stable as charge +1, except in Ga-rich films with no In.", "r²SCAN": 0.25, "HSE06": 0.2}, {"member": "cell 6, site 116, Zn 63 (3 O)", "note": "Its form lies over another that a wider search found at its site. Its form is of a sort that in HSE06 is almost never as stable as charge +1, except in Ga-rich films with no In.", "r²SCAN": 0.09, "LAK": 0.05, "HSE06": 0.05}, {"member": "cell 8, site 117, Zn 69 (3 O)", "note": "Its form lies over another that a wider search found at its site. Its form is of a sort that in HSE06 is almost never as stable as charge +1, except in Ga-rich films with no In.", "r²SCAN": 0.32, "LAK": 0.27, "HSE06": 0.26}]}, {"quantity": "the Zn 2p shift of the nearest metal to an H on metal at charge −1 (with two electrons trapped on metals), with the hole, in eV", "methods_and_checks": ["Plane-wave PAW DFT in VASP 6.6.1, with the potentials In_d, Ga_d_GW, Zn, O and H, at 450 eV, in a periodic amorphous cell of about 72 metal atoms, made self-consistent at the one k-point (¼, ¼, ¼). Each run begins with a rough one in PBEsol, which in a charged cell gives a BRMIX warning, as it starts from neutral atoms. Every run is a single point at a structure that r²SCAN relaxed in our DFT code, in a cell that a learned potential had quenched. A defect's structure is a minimum from a search about one site. It needn't be the lowest there, nor its charge the stable one. The cell has one defect for about 100 O, and a uniform background cancels any charge. Its O are matched to the perfect film's by the least movement, which also names any vacant site, and a distance from the defect is from the nearest of that site and its H. r²SCAN and LAK are meta-GGAs, and HSE06 is a screened hybrid. A shift is a core electron's binding energy, as XPS sees it, less its element's mean in the perfect cell. An initial-state shift has no hole, and is that of the depth of r²SCAN's 1s level, for the metals too. A shift with the hole comes from the cost in total energy of taking an electron from one atom's O 1s, In 3d, Ga 2p or Zn 2p shell and out of the cell, while the valence electrons relax, without spin, and the atoms and the other core electrons are held. That cost less the 1s level's depth is set against its mean over eight O, or two atoms of that metal, drawn at random from the perfect cell, and the difference is added to the initial-state shift. A defect's cell is aligned with the perfect one on the levels of the half of the atoms that lie furthest from the defect. The atoms described are any hydroxyl's O, the nearest metal to any H on metal and, where electrons are trapped, the nearby metal or pair of metals whose spheres gain most s electrons in r²SCAN. Beside an H, those must also match the metals that hold the electrons in our DFT code. If that leaves no O or no metal, the most changed one is added, which is that within 4 Å whose 1s level the defect moves most, up or down. In, Ga and Zn count as bonded to O within 2.65, 2.35 and 2.5 Å, and to H within 2.45, 2.2 and 2.25, and H to O within 1.3. An initial-state shift can have the wrong sign beside a defect: in our first 450 or so defects, r²SCAN's hole added 0.4 to 1.0 eV at a hydroxyl, and took 0.3 to 1.0 eV from a metal with trapped electrons, 0.2 ± 0.1 from a hydride's metal and 0.1 ± 0.2 from an O beside a vacancy. Beside a charged defect that was alone, with no free carriers, the shifts would be roughly 0.2 eV higher for each positive charge and lower for each negative one, which can be 100% of them, and that isn't added. The few drawn atoms leave the zero of the shifts with a hole unsure by about 0.04 eV, or 8% of a shift of 0.5 eV. In five defects' cells, a cutoff of 600 eV or four k-points moved r²SCAN's shifts by at most 0.01 eV, or 2% of their mean size. Between gases, such shifts were within about 5% of those of PySCF with all electrons, though each metal had only two or three gases. No larger cell was tried, and no second code has repeated a film. Against hydroxyls' measured O 1s shifts in eight crystalline hydroxides and oxyhydroxides, r²SCAN's were 14% (0.16 eV) off on average, mostly too small, which passes our bar of 25%. LAK's and HSE06's were 12% off. In amorphous InGaZnO₄, ZnGa₂O₄ and ZnAl₂O₄, seven separations of O 1s from a metal's line, less the same in that metal's own oxide, were 92% (0.23 eV) off in r²SCAN, which misses that bar, though the sources themselves scatter by 0.1 to 0.3 eV. The shifts of metal–metal bonds in GaSe and InSe had the right sign and were 33% too small, but are too few for a test. No shift at a vacancy or a hydride was checked."], "members": [{"member": "cell 1, site 82, from a later search, Zn 63 (3 O and 1 H)", "note": "Its form is of a sort that in HSE06 is almost never as stable as charge +1, except in Ga-rich films with no In.", "r²SCAN": 0.3, "LAK": 0.29, "HSE06": 0.27}, {"note": "Its form is of a sort that in HSE06 is almost never as stable as charge +1, except in Ga-rich films with no In.", "r²SCAN": 0.31, "LAK": 0.23, "HSE06": 0.27}, {"member": "cell 5, site 133, from a later search, Zn 68 (3 O and 1 H)", "note": "Its form is shallow in r²SCAN, and may ionise in a larger cell. Its form lies over another that a wider search found at its site. Its form is of a sort that in HSE06 is almost never as stable as charge +1, except in Ga-rich films with no In.", "r²SCAN": -0.23, "LAK": -0.26, "HSE06": -0.28}, {"member": "cell 8, site 119, Zn 71 (4 O and 1 H)", "note": "Its form is shallow in r²SCAN, and may ionise in a larger cell. Its form leaves a lasting rearrangement of the film. Its form is of a sort that in HSE06 is almost never as stable as charge +1, except in Ga-rich films with no In.", "LAK": -0.5, "HSE06": -0.53}]}, {"quantity": "the In 3d shift of the nearest metal to an H on metal at charge +1, with the hole, in eV", "methods_and_checks": ["Plane-wave PAW DFT in VASP 6.6.1, with the potentials In_d, Ga_d_GW, Zn, O and H, at 450 eV, in a periodic amorphous cell of about 72 metal atoms, made self-consistent at the one k-point (¼, ¼, ¼). Each run begins with a rough one in PBEsol, which in a charged cell gives a BRMIX warning, as it starts from neutral atoms. Every run is a single point at a structure that r²SCAN relaxed in our DFT code, in a cell that a learned potential had quenched. A defect's structure is a minimum from a search about one site. It needn't be the lowest there, nor its charge the stable one. The cell has one defect for about 100 O, and a uniform background cancels any charge. Its O are matched to the perfect film's by the least movement, which also names any vacant site, and a distance from the defect is from the nearest of that site and its H. r²SCAN and LAK are meta-GGAs, and HSE06 is a screened hybrid. A shift is a core electron's binding energy, as XPS sees it, less its element's mean in the perfect cell. An initial-state shift has no hole, and is that of the depth of r²SCAN's 1s level, for the metals too. A shift with the hole comes from the cost in total energy of taking an electron from one atom's O 1s, In 3d, Ga 2p or Zn 2p shell and out of the cell, while the valence electrons relax, without spin, and the atoms and the other core electrons are held. That cost less the 1s level's depth is set against its mean over eight O, or two atoms of that metal, drawn at random from the perfect cell, and the difference is added to the initial-state shift. A defect's cell is aligned with the perfect one on the levels of the half of the atoms that lie furthest from the defect. The atoms described are any hydroxyl's O, the nearest metal to any H on metal and, where electrons are trapped, the nearby metal or pair of metals whose spheres gain most s electrons in r²SCAN. Beside an H, those must also match the metals that hold the electrons in our DFT code. If that leaves no O or no metal, the most changed one is added, which is that within 4 Å whose 1s level the defect moves most, up or down. In, Ga and Zn count as bonded to O within 2.65, 2.35 and 2.5 Å, and to H within 2.45, 2.2 and 2.25, and H to O within 1.3. An initial-state shift can have the wrong sign beside a defect: in our first 450 or so defects, r²SCAN's hole added 0.4 to 1.0 eV at a hydroxyl, and took 0.3 to 1.0 eV from a metal with trapped electrons, 0.2 ± 0.1 from a hydride's metal and 0.1 ± 0.2 from an O beside a vacancy. Beside a charged defect that was alone, with no free carriers, the shifts would be roughly 0.2 eV higher for each positive charge and lower for each negative one, which can be 100% of them, and that isn't added. The few drawn atoms leave the zero of the shifts with a hole unsure by about 0.04 eV, or 8% of a shift of 0.5 eV. In five defects' cells, a cutoff of 600 eV or four k-points moved r²SCAN's shifts by at most 0.01 eV, or 2% of their mean size. Between gases, such shifts were within about 5% of those of PySCF with all electrons, though each metal had only two or three gases. No larger cell was tried, and no second code has repeated a film. Against hydroxyls' measured O 1s shifts in eight crystalline hydroxides and oxyhydroxides, r²SCAN's were 14% (0.16 eV) off on average, mostly too small, which passes our bar of 25%. LAK's and HSE06's were 12% off. In amorphous InGaZnO₄, ZnGa₂O₄ and ZnAl₂O₄, seven separations of O 1s from a metal's line, less the same in that metal's own oxide, were 92% (0.23 eV) off in r²SCAN, which misses that bar, though the sources themselves scatter by 0.1 to 0.3 eV. The shifts of metal–metal bonds in GaSe and InSe had the right sign and were 33% too small, but are too few for a test. No shift at a vacancy or a hydride was checked."], "members": [{"member": "cell 4, site 97, In 8 (6 O and 1 H)", "r²SCAN": 0.07, "LAK": 0.1, "HSE06": 0.05}, {"member": "cell 7, site 93, In 0 (5 O and 1 H)", "r²SCAN": 0.01, "LAK": -0.01, "HSE06": 0.0}, {"member": "cell 8, site 119, In 20 (4 O and 1 H)", "note": "Its form leaves a lasting rearrangement of the film.", "r²SCAN": 0.34, "LAK": 0.38, "HSE06": 0.35}], "agreement": {"margin": 0.05, "all methods": {"on_each_member's_sign": {"agree": 1, "disagree": 0, "too_close_to_tell": 2}, "on_each_pair's_order": {"agree": 2, "disagree": 0, "too_close_to_tell": 1}}, "LAK against r²SCAN": {"on_each_member's_sign": {"agree": 2, "disagree": 0, "too_close_to_tell": 1}, "on_each_pair's_order": {"agree": 3, "disagree": 0}, "mean_difference": 0.0167, "mean_absolute_difference_as_percent_of_the_mean_size": 21.4, "mean_absolute_difference_in_changes_between_members_as_percent_of_their_mean_size": 18.2}, "HSE06 against r²SCAN": {"on_each_member's_sign": {"agree": 1, "disagree": 0, "too_close_to_tell": 2}, "on_each_pair's_order": {"agree": 2, "disagree": 0, "too_close_to_tell": 1}, "mean_difference": -0.00667, "mean_absolute_difference_as_percent_of_the_mean_size": 9.5, "mean_absolute_difference_in_changes_between_members_as_percent_of_their_mean_size": 9.1}}}]}